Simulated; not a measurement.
{"what_changes": "the site", "about": "These values are gathered from the members' own records, and the series may have further members that aren't given here. A pair of members is compared in the methods that have both. The methods disagree on it if two put it in opposite orders, each by more than any stated margin, and it's otherwise too close to tell if one is within that margin. Signs are counted likewise. A percentage is null where the mean size is within the margin. Agreement between methods doesn't show that they're right.", "quantities": [{"quantity": "the size of ⁷¹Ga's C_Q at the nearest metal to an H on metal at charge −1, in MHz", "methods_and_checks": ["Plane-wave PAW DFT in VASP 6.6.1, with the potentials In_d, Ga_d_GW, Zn, O and H, at 450 eV, in a periodic amorphous cell of about 72 metal atoms, made self-consistent at the one k-point (¼, ¼, ¼). Each run begins with a rough one in PBEsol, which in a charged cell gives a BRMIX warning, as it starts from neutral atoms. Every run is a single point at a structure that r²SCAN relaxed in our DFT code, in a cell that a learned potential had quenched. A defect's structure is a minimum from a search about one site. It needn't be the lowest there, nor its charge the stable one. The cell has one defect for about 100 O, and a uniform background cancels any charge. Its O are matched to the perfect film's by the least movement, which also names any vacant site, and a distance from the defect is from the nearest of that site and its H. r²SCAN and LAK are meta-GGAs, and HSE06 is a screened hybrid. A quadrupole coupling, as NMR sees it, is C_Q = eQV_zz/h, where V_zz is the largest principal value in size of the electric field gradient at the nucleus, with the atoms at rest and no spin. η is that tensor's asymmetry, from 0 to 1, and near 1 the sign of C_Q means little. Q is 2.85783 for ²H, −25.58 for ¹⁷O, 772 for ¹¹⁵In, 107 for ⁷¹Ga and 122 for ⁶⁷Zn, in mb (Pyykkö, Mol. Phys. 116, 1328, 2018), the last good to 8%. The cores are frozen, so their polarisation is left out. The atoms described are any H, any hydroxyl's O, the nearest metal to any H on metal and, where electrons are trapped, the nearby metal or pair of metals whose spheres gain most s electrons in r²SCAN. Beside an H, those must also match the metals that hold the electrons in our DFT code. If that leaves no O or no metal, the most changed one is added, which is that within 4 Å whose 1s level the defect moves most, up or down. In, Ga and Zn count as bonded to O within 2.65, 2.35 and 2.5 Å, and to H within 2.45, 2.2 and 2.25, and H to O within 1.3. Against PySCF's r²SCAN with all electrons in 11 small molecules, the gradients at In, Ga and Zn were on average 10 to 12% too small with the usual potentials, and 2 to 4% with semicore ones, which free the next s and p shells. With either they were about 4% too small at O, and 3% too large at H. In four cells of amorphous InGaZnO₄, semicore potentials raised In's by 10%, Ga's by 9% and Zn's by 4%. No value here is corrected for that. In five defects' cells with the usual potentials, a cutoff of 600 eV or four k-points moved an element's in r²SCAN by under 1% on average. No larger cell was tried, and no second code has repeated a film. Against seven measured couplings of Zn, Ga and O in crystalline oxides and hydroxides, r²SCAN's median miss was 20%, which misses our bar of 15%, LAK's 20% and HSE06's 18%. r²SCAN's were 20 to 26% too small at three Ga, 43% at the one Zn, and up to 17% too large at three O. With semicore potentials, which we tried afterwards, its median miss was 18%. We found none at In or H, or in a film."], "members": [{"member": "cell 1, site 118, Ga 38 (3 O and 1 H)", "note": "Its form leaves a lasting rearrangement of the film. Its form is of a sort that usually isn't the lowest at this charge.", "r²SCAN": 33.7, "LAK": 33.7, "HSE06": 34.8}, {"member": "cell 1, site 146, Ga 38 (3 O and 1 H)", "note": "Its form is of a sort that usually isn't the lowest at this charge.", "LAK": 15.2, "HSE06": 15.7}, {"member": "cell 1, site 88, Ga 30 (4 O and 1 H)", "note": "Its form is of a sort that usually isn't the lowest at this charge.", "r²SCAN": 19.5, "LAK": 19.6, "HSE06": 20.1}, {"member": "cell 3, site 101, Ga 38 (3 O and 1 H)", "note": "Its form is of a sort that usually isn't the lowest at this charge.", "r²SCAN": 15.2, "LAK": 15.0}, {"note": "Its form is of a sort that usually isn't the lowest at this charge.", "r²SCAN": 25.6, "LAK": 25.9, "HSE06": 26.4}, {"note": "Its form is of a sort that usually isn't the lowest at this charge.", "r²SCAN": 35.7, "LAK": 35.8, "HSE06": 36.6}, {"member": "cell 4, site 79, Ga 27 (4 O and 1 H)", "note": "Its form is of a sort that usually isn't the lowest at this charge."}, {"member": "cell 4, site 84, Ga 33 (3 O and 1 H)", "note": "Its form is of a sort that usually isn't the lowest at this charge.", "r²SCAN": 29.3, "LAK": 29.4, "HSE06": 30.1}, {"note": "Its form leaves a lasting rearrangement of the film. Its form is of a sort that usually isn't the lowest at this charge.", "r²SCAN": 7.3, "LAK": 7.5, "HSE06": 7.5}, {"member": "cell 7, site 137, Ga 31 (4 O and 1 H)", "note": "Its form is of a sort that usually isn't the lowest at this charge.", "r²SCAN": 7.8, "LAK": 7.7, "HSE06": 8.0}, {"member": "cell 7, site 73, Ga 39 (4 O and 1 H)", "note": "Its form is of a sort that usually isn't the lowest at this charge.", "r²SCAN": 6.3, "LAK": 6.2, "HSE06": 6.3}, {"member": "cell 8, site 156, Ga 44 (4 O and 1 H)", "note": "Its form is of a sort that usually isn't the lowest at this charge.", "r²SCAN": 15.4, "LAK": 15.7, "HSE06": 15.9}]}, {"quantity": "the size of ⁷¹Ga's C_Q at the most changed metal within 4 Å at charge +1, in MHz", "methods_and_checks": ["Plane-wave PAW DFT in VASP 6.6.1, with the potentials In_d, Ga_d_GW, Zn, O and H, at 450 eV, in a periodic amorphous cell of about 72 metal atoms, made self-consistent at the one k-point (¼, ¼, ¼). Each run begins with a rough one in PBEsol, which in a charged cell gives a BRMIX warning, as it starts from neutral atoms. Every run is a single point at a structure that r²SCAN relaxed in our DFT code, in a cell that a learned potential had quenched. A defect's structure is a minimum from a search about one site. It needn't be the lowest there, nor its charge the stable one. The cell has one defect for about 100 O, and a uniform background cancels any charge. Its O are matched to the perfect film's by the least movement, which also names any vacant site, and a distance from the defect is from the nearest of that site and its H. r²SCAN and LAK are meta-GGAs, and HSE06 is a screened hybrid. A quadrupole coupling, as NMR sees it, is C_Q = eQV_zz/h, where V_zz is the largest principal value in size of the electric field gradient at the nucleus, with the atoms at rest and no spin. η is that tensor's asymmetry, from 0 to 1, and near 1 the sign of C_Q means little. Q is 2.85783 for ²H, −25.58 for ¹⁷O, 772 for ¹¹⁵In, 107 for ⁷¹Ga and 122 for ⁶⁷Zn, in mb (Pyykkö, Mol. Phys. 116, 1328, 2018), the last good to 8%. The cores are frozen, so their polarisation is left out. The atoms described are any H, any hydroxyl's O, the nearest metal to any H on metal and, where electrons are trapped, the nearby metal or pair of metals whose spheres gain most s electrons in r²SCAN. Beside an H, those must also match the metals that hold the electrons in our DFT code. If that leaves no O or no metal, the most changed one is added, which is that within 4 Å whose 1s level the defect moves most, up or down. In, Ga and Zn count as bonded to O within 2.65, 2.35 and 2.5 Å, and to H within 2.45, 2.2 and 2.25, and H to O within 1.3. Against PySCF's r²SCAN with all electrons in 11 small molecules, the gradients at In, Ga and Zn were on average 10 to 12% too small with the usual potentials, and 2 to 4% with semicore ones, which free the next s and p shells. With either they were about 4% too small at O, and 3% too large at H. In four cells of amorphous InGaZnO₄, semicore potentials raised In's by 10%, Ga's by 9% and Zn's by 4%. No value here is corrected for that. In five defects' cells with the usual potentials, a cutoff of 600 eV or four k-points moved an element's in r²SCAN by under 1% on average. No larger cell was tried, and no second code has repeated a film. Against seven measured couplings of Zn, Ga and O in crystalline oxides and hydroxides, r²SCAN's median miss was 20%, which misses our bar of 15%, LAK's 20% and HSE06's 18%. r²SCAN's were 20 to 26% too small at three Ga, 43% at the one Zn, and up to 17% too large at three O. With semicore potentials, which we tried afterwards, its median miss was 18%. We found none at In or H, or in a film."], "members": [{"member": "cell 1, site 118, Ga 39 (5 O)", "r²SCAN": 28.1, "LAK": 28.6, "HSE06": 29.3}, {"member": "cell 1, site 88, Ga 41 (4 O)", "r²SCAN": 19.7, "LAK": 19.8, "HSE06": 20.7}, {"member": "cell 2, site 107, Ga 35 (4 O)", "note": "Its form lies over another that a wider search found at its site.", "r²SCAN": 6.8, "LAK": 6.9, "HSE06": 7.1}, {"member": "cell 2, site 107, from a later search, Ga 35 (5 O)", "r²SCAN": 6.5, "LAK": 6.3, "HSE06": 6.6}, {"member": "cell 2, site 153, Ga 45 (4 O)", "r²SCAN": 18.3, "LAK": 18.3, "HSE06": 19.2}, {"member": "cell 3, site 121, Ga 47 (4 O)", "note": "Its form leaves a lasting rearrangement of the film. Its form lies over another that a wider search found at its site.", "r²SCAN": 17.8, "LAK": 17.9, "HSE06": 18.6}, {"r²SCAN": 11.8, "HSE06": 12.4}, {"member": "cell 4, site 79, from a later search, Ga 39 (4 O)", "LAK": 13.1, "HSE06": 13.5}, {"r²SCAN": 16.5, "LAK": 16.7}, {"r²SCAN": 16.3, "LAK": 16.5, "HSE06": 16.9}, {"r²SCAN": 25.6, "LAK": 25.8, "HSE06": 26.5}, {"member": "cell 8, site 125, Ga 43 (4 O)", "r²SCAN": 10.4, "LAK": 10.3, "HSE06": 10.7}, {"member": "cell 8, site 156, Ga 35 (4 O)", "r²SCAN": 25.4, "LAK": 25.5, "HSE06": 26.3}, {"member": "cell 8, site 81, Ga 34 (5 O)", "r²SCAN": 15.9, "HSE06": 16.5}]}, {"quantity": "the size of ²H's C_Q at an H on metal at charge −1, in MHz", "methods_and_checks": ["Plane-wave PAW DFT in VASP 6.6.1, with the potentials In_d, Ga_d_GW, Zn, O and H, at 450 eV, in a periodic amorphous cell of about 72 metal atoms, made self-consistent at the one k-point (¼, ¼, ¼). Each run begins with a rough one in PBEsol, which in a charged cell gives a BRMIX warning, as it starts from neutral atoms. Every run is a single point at a structure that r²SCAN relaxed in our DFT code, in a cell that a learned potential had quenched. A defect's structure is a minimum from a search about one site. It needn't be the lowest there, nor its charge the stable one. The cell has one defect for about 100 O, and a uniform background cancels any charge. Its O are matched to the perfect film's by the least movement, which also names any vacant site, and a distance from the defect is from the nearest of that site and its H. r²SCAN and LAK are meta-GGAs, and HSE06 is a screened hybrid. A quadrupole coupling, as NMR sees it, is C_Q = eQV_zz/h, where V_zz is the largest principal value in size of the electric field gradient at the nucleus, with the atoms at rest and no spin. η is that tensor's asymmetry, from 0 to 1, and near 1 the sign of C_Q means little. Q is 2.85783 for ²H, −25.58 for ¹⁷O, 772 for ¹¹⁵In, 107 for ⁷¹Ga and 122 for ⁶⁷Zn, in mb (Pyykkö, Mol. Phys. 116, 1328, 2018), the last good to 8%. The cores are frozen, so their polarisation is left out. The atoms described are any H, any hydroxyl's O, the nearest metal to any H on metal and, where electrons are trapped, the nearby metal or pair of metals whose spheres gain most s electrons in r²SCAN. Beside an H, those must also match the metals that hold the electrons in our DFT code. If that leaves no O or no metal, the most changed one is added, which is that within 4 Å whose 1s level the defect moves most, up or down. In, Ga and Zn count as bonded to O within 2.65, 2.35 and 2.5 Å, and to H within 2.45, 2.2 and 2.25, and H to O within 1.3. Against PySCF's r²SCAN with all electrons in 11 small molecules, the gradients at In, Ga and Zn were on average 10 to 12% too small with the usual potentials, and 2 to 4% with semicore ones, which free the next s and p shells. With either they were about 4% too small at O, and 3% too large at H. In four cells of amorphous InGaZnO₄, semicore potentials raised In's by 10%, Ga's by 9% and Zn's by 4%. No value here is corrected for that. In five defects' cells with the usual potentials, a cutoff of 600 eV or four k-points moved an element's in r²SCAN by under 1% on average. No larger cell was tried, and no second code has repeated a film. Against seven measured couplings of Zn, Ga and O in crystalline oxides and hydroxides, r²SCAN's median miss was 20%, which misses our bar of 15%, LAK's 20% and HSE06's 18%. r²SCAN's were 20 to 26% too small at three Ga, 43% at the one Zn, and up to 17% too large at three O. With semicore potentials, which we tried afterwards, its median miss was 18%. We found none at In or H, or in a film."], "members": [{"note": "Its form leaves a lasting rearrangement of the film. Its form is of a sort that usually isn't the lowest at this charge.", "r²SCAN": 0.079, "LAK": 0.083, "HSE06": 0.08}, {"note": "Its form is of a sort that usually isn't the lowest at this charge.", "r²SCAN": 0.076, "LAK": 0.08, "HSE06": 0.077}, {"note": "Its form is of a sort that usually isn't the lowest at this charge.", "r²SCAN": 0.034, "LAK": 0.035, "HSE06": 0.036}, {"note": "Its form is of a sort that usually isn't the lowest at this charge.", "r²SCAN": 0.067, "LAK": 0.069, "HSE06": 0.07}, {"note": "Its form is of a sort that usually isn't the lowest at this charge.", "LAK": 0.064}, {"note": "Its form is of a sort that usually isn't the lowest at this charge.", "r²SCAN": 0.036, "LAK": 0.037, "HSE06": 0.037}, {"note": "Its form leaves a lasting rearrangement of the film. Its form is of a sort that usually isn't the lowest at this charge.", "r²SCAN": 0.063, "LAK": 0.066, "HSE06": 0.065}, {"note": "Its form leaves a lasting rearrangement of the film. Its form is of a sort that usually isn't the lowest at this charge.", "r²SCAN": 0.055, "LAK": 0.057, "HSE06": 0.056}, {"note": "Its form is of a sort that usually isn't the lowest at this charge.", "r²SCAN": 0.074, "LAK": 0.077, "HSE06": 0.074}, {"note": "Its form leaves a lasting rearrangement of the film. Its form is of a sort that usually isn't the lowest at this charge.", "r²SCAN": 0.088, "LAK": 0.091, "HSE06": 0.091}, {"note": "Its form is of a sort that usually isn't the lowest at this charge.", "r²SCAN": 0.067, "LAK": 0.07, "HSE06": 0.068}, {"note": "Its form is of a sort that usually isn't the lowest at this charge.", "r²SCAN": 0.093, "LAK": 0.096, "HSE06": 0.096}, {"note": "Its form leaves a lasting rearrangement of the film. Its form is of a sort that usually isn't the lowest at this charge.", "r²SCAN": 0.067, "LAK": 0.069, "HSE06": 0.068}, {"note": "Its form is of a sort that usually isn't the lowest at this charge.", "r²SCAN": 0.083, "LAK": 0.087, "HSE06": 0.083}, {"note": "Its form is of a sort that usually isn't the lowest at this charge."}, {"note": "Its form is of a sort that usually isn't the lowest at this charge.", "r²SCAN": 0.076, "LAK": 0.08, "HSE06": 0.077}, {"note": "Its form leaves a lasting rearrangement of the film. Its form is of a sort that usually isn't the lowest at this charge."}, {"note": "Its form is of a sort that usually isn't the lowest at this charge.", "r²SCAN": 0.083, "LAK": 0.085, "HSE06": 0.086}, {"note": "Its form leaves a lasting rearrangement of the film. Its form is of a sort that usually isn't the lowest at this charge.", "r²SCAN": 0.049, "LAK": 0.051, "HSE06": 0.051}, {"note": "Its form is of a sort that usually isn't the lowest at this charge.", "LAK": 0.06}, {"note": "Its form leaves a lasting rearrangement of the film. Its form is of a sort that usually isn't the lowest at this charge.", "r²SCAN": 0.066, "LAK": 0.069, "HSE06": 0.068}, {"note": "Its form is of a sort that usually isn't the lowest at this charge.", "r²SCAN": 0.049, "LAK": 0.051, "HSE06": 0.05}, {"note": "Its form leaves a lasting rearrangement of the film. Its form is of a sort that usually isn't the lowest at this charge.", "r²SCAN": 0.053, "LAK": 0.055, "HSE06": 0.055}, {"note": "Its form is of a sort that usually isn't the lowest at this charge.", "r²SCAN": 0.055, "LAK": 0.058, "HSE06": 0.056}, {"note": "Its form is of a sort that usually isn't the lowest at this charge.", "r²SCAN": 0.046, "LAK": 0.048, "HSE06": 0.048}, {"note": "Its form is of a sort that usually isn't the lowest at this charge.", "r²SCAN": 0.058, "HSE06": 0.06}, {"note": "Its form is of a sort that usually isn't the lowest at this charge.", "r²SCAN": 0.08, "LAK": 0.082, "HSE06": 0.083}, {"note": "Its form is of a sort that usually isn't the lowest at this charge.", "r²SCAN": 0.072, "LAK": 0.075, "HSE06": 0.075}, {"note": "Its form is of a sort that usually isn't the lowest at this charge. Its form relaxes to another structure in HSE06.", "LAK": 0.064, "HSE06": 0.064}, {"note": "Its form is of a sort that usually isn't the lowest at this charge.", "r²SCAN": 0.075, "LAK": 0.078, "HSE06": 0.078}, {"note": "Its form is of a sort that usually isn't the lowest at this charge.", "r²SCAN": 0.069, "LAK": 0.072, "HSE06": 0.07}, {"note": "Its form is of a sort that usually isn't the lowest at this charge.", "r²SCAN": 0.055, "LAK": 0.057, "HSE06": 0.057}]}, {"quantity": "the size of ²H's C_Q at a hydroxyl's H at charge −1 (with two electrons trapped on metals), in MHz", "methods_and_checks": ["Plane-wave PAW DFT in VASP 6.6.1, with the potentials In_d, Ga_d_GW, Zn, O and H, at 450 eV, in a periodic amorphous cell of about 72 metal atoms, made self-consistent at the one k-point (¼, ¼, ¼). Each run begins with a rough one in PBEsol, which in a charged cell gives a BRMIX warning, as it starts from neutral atoms. Every run is a single point at a structure that r²SCAN relaxed in our DFT code, in a cell that a learned potential had quenched. A defect's structure is a minimum from a search about one site. It needn't be the lowest there, nor its charge the stable one. The cell has one defect for about 100 O, and a uniform background cancels any charge. Its O are matched to the perfect film's by the least movement, which also names any vacant site, and a distance from the defect is from the nearest of that site and its H. r²SCAN and LAK are meta-GGAs, and HSE06 is a screened hybrid. A quadrupole coupling, as NMR sees it, is C_Q = eQV_zz/h, where V_zz is the largest principal value in size of the electric field gradient at the nucleus, with the atoms at rest and no spin. η is that tensor's asymmetry, from 0 to 1, and near 1 the sign of C_Q means little. Q is 2.85783 for ²H, −25.58 for ¹⁷O, 772 for ¹¹⁵In, 107 for ⁷¹Ga and 122 for ⁶⁷Zn, in mb (Pyykkö, Mol. Phys. 116, 1328, 2018), the last good to 8%. The cores are frozen, so their polarisation is left out. The atoms described are any H, any hydroxyl's O, the nearest metal to any H on metal and, where electrons are trapped, the nearby metal or pair of metals whose spheres gain most s electrons in r²SCAN. Beside an H, those must also match the metals that hold the electrons in our DFT code. If that leaves no O or no metal, the most changed one is added, which is that within 4 Å whose 1s level the defect moves most, up or down. In, Ga and Zn count as bonded to O within 2.65, 2.35 and 2.5 Å, and to H within 2.45, 2.2 and 2.25, and H to O within 1.3. Against PySCF's r²SCAN with all electrons in 11 small molecules, the gradients at In, Ga and Zn were on average 10 to 12% too small with the usual potentials, and 2 to 4% with semicore ones, which free the next s and p shells. With either they were about 4% too small at O, and 3% too large at H. In four cells of amorphous InGaZnO₄, semicore potentials raised In's by 10%, Ga's by 9% and Zn's by 4%. No value here is corrected for that. In five defects' cells with the usual potentials, a cutoff of 600 eV or four k-points moved an element's in r²SCAN by under 1% on average. No larger cell was tried, and no second code has repeated a film. Against seven measured couplings of Zn, Ga and O in crystalline oxides and hydroxides, r²SCAN's median miss was 20%, which misses our bar of 15%, LAK's 20% and HSE06's 18%. r²SCAN's were 20 to 26% too small at three Ga, 43% at the one Zn, and up to 17% too large at three O. With semicore potentials, which we tried afterwards, its median miss was 18%. We found none at In or H, or in a film."], "members": [{"note": "Its form is shallow in r²SCAN, and may ionise in a larger cell. Its form is of a sort that in HSE06 is almost never as stable as charge +1, except in Ga-rich films with no In.", "r²SCAN": 0.281, "LAK": 0.281}, {"note": "Its form is of a sort that in HSE06 is almost never as stable as charge +1, except in Ga-rich films with no In.", "r²SCAN": 0.254, "LAK": 0.254, "HSE06": 0.256}, {"note": "Its form is of a sort that in HSE06 is almost never as stable as charge +1, except in Ga-rich films with no In.", "r²SCAN": 0.294, "LAK": 0.294}, {"note": "Its form is of a sort that in HSE06 is almost never as stable as charge +1, except in Ga-rich films with no In."}, {"note": "Its form is shallow in r²SCAN, and may ionise in a larger cell. Its form leaves a lasting rearrangement of the film. Its form is of a sort that in HSE06 is almost never as stable as charge +1, except in Ga-rich films with no In.", "r²SCAN": 0.237, "LAK": 0.235, "HSE06": 0.238}, {"note": "Its form is shallow in r²SCAN, and may ionise in a larger cell. Its form leaves a lasting rearrangement of the film. Its form lies over another that a wider search found at its site. Its form is of a sort that in HSE06 is almost never as stable as charge +1, except in Ga-rich films with no In.", "r²SCAN": 0.177, "LAK": 0.173, "HSE06": 0.176}, {"note": "Its form leaves a lasting rearrangement of the film. Its form lies over another that a wider search found at its site. Its form is of a sort that in HSE06 is almost never as stable as charge +1, except in Ga-rich films with no In.", "r²SCAN": 0.244, "LAK": 0.243, "HSE06": 0.245}, {"note": "Its form is shallow in r²SCAN, and may ionise in a larger cell. Its form leaves a lasting rearrangement of the film. Its form is of a sort that in HSE06 is almost never as stable as charge +1, except in Ga-rich films with no In.", "r²SCAN": 0.182, "LAK": 0.179, "HSE06": 0.183}, {"note": "Its form is shallow in r²SCAN, and may ionise in a larger cell. Its form is of a sort that in HSE06 is almost never as stable as charge +1, except in Ga-rich films with no In.", "r²SCAN": 0.19, "LAK": 0.188, "HSE06": 0.191}, {"note": "Its form is shallow in r²SCAN, and may ionise in a larger cell. Its form is of a sort that in HSE06 is almost never as stable as charge +1, except in Ga-rich films with no In.", "r²SCAN": 0.318, "LAK": 0.319, "HSE06": 0.319}, {"note": "Its form is of a sort that in HSE06 is almost never as stable as charge +1, except in Ga-rich films with no In.", "r²SCAN": 0.213, "LAK": 0.211, "HSE06": 0.213}, {"note": "Its form is shallow in r²SCAN, and may ionise in a larger cell. Its form is of a sort that in HSE06 is almost never as stable as charge +1, except in Ga-rich films with no In.", "r²SCAN": 0.147, "LAK": 0.143, "HSE06": 0.147}, {"note": "Its form is shallow in r²SCAN, and may ionise in a larger cell. Its form is of a sort that in HSE06 is almost never as stable as charge +1, except in Ga-rich films with no In. Its form relaxes to another structure in HSE06.", "r²SCAN": 0.278, "LAK": 0.278, "HSE06": 0.279}, {"note": "Its form leaves a lasting rearrangement of the film. Its form is of a sort that in HSE06 is almost never as stable as charge +1, except in Ga-rich films with no In.", "r²SCAN": 0.299, "LAK": 0.299, "HSE06": 0.3}, {"note": "Its form is shallow in r²SCAN, and may ionise in a larger cell. Its form is of a sort that in HSE06 is almost never as stable as charge +1, except in Ga-rich films with no In."}, {"note": "Its form is shallow in r²SCAN, and may ionise in a larger cell. Its form lies over another that a wider search found at its site. Its form is of a sort that in HSE06 is almost never as stable as charge +1, except in Ga-rich films with no In.", "r²SCAN": 0.106, "LAK": 0.1, "HSE06": 0.105}, {"note": "Its form is shallow in r²SCAN, and may ionise in a larger cell. Its form leaves a lasting rearrangement of the film. Its form is of a sort that in HSE06 is almost never as stable as charge +1, except in Ga-rich films with no In.", "r²SCAN": 0.164, "LAK": 0.161, "HSE06": 0.164}, {"note": "Its form is shallow in r²SCAN, and may ionise in a larger cell. Its form leaves a lasting rearrangement of the film. Its form is of a sort that in HSE06 is almost never as stable as charge +1, except in Ga-rich films with no In."}, {"note": "Its form is shallow in r²SCAN, and may ionise in a larger cell. Its form is of a sort that in HSE06 is almost never as stable as charge +1, except in Ga-rich films with no In.", "r²SCAN": 0.3}, {"note": "Its form leaves a lasting rearrangement of the film. Its form is of a sort that in HSE06 is almost never as stable as charge +1, except in Ga-rich films with no In.", "r²SCAN": 0.266, "LAK": 0.266, "HSE06": 0.268}, {"note": "Its form leaves a lasting rearrangement of the film. Its form is of a sort that in HSE06 is almost never as stable as charge +1, except in Ga-rich films with no In.", "r²SCAN": 0.212, "LAK": 0.21, "HSE06": 0.214}, {"note": "Its form is shallow in r²SCAN, and may ionise in a larger cell. Its form leaves a lasting rearrangement of the film. Its form is of a sort that in HSE06 is almost never as stable as charge +1, except in Ga-rich films with no In. Its form relaxes to another structure in HSE06.", "HSE06": 0.3}, {"note": "Its form leaves a lasting rearrangement of the film. Its form is of a sort that in HSE06 is almost never as stable as charge +1, except in Ga-rich films with no In.", "r²SCAN": 0.292, "LAK": 0.293, "HSE06": 0.293}, {"note": "Its form leaves a lasting rearrangement of the film. Its form is of a sort that in HSE06 is almost never as stable as charge +1, except in Ga-rich films with no In.", "LAK": 0.261}, {"note": "Its form is of a sort that in HSE06 is almost never as stable as charge +1, except in Ga-rich films with no In.", "r²SCAN": 0.212, "LAK": 0.21, "HSE06": 0.213}, {"note": "Its form leaves a lasting rearrangement of the film. Its form lies over another that a wider search found at its site. Its form is of a sort that in HSE06 is almost never as stable as charge +1, except in Ga-rich films with no In.", "r²SCAN": 0.224, "LAK": 0.223, "HSE06": 0.226}, {"note": "Its form leaves a lasting rearrangement of the film. Its form is of a sort that in HSE06 is almost never as stable as charge +1, except in Ga-rich films with no In.", "r²SCAN": 0.255, "LAK": 0.255, "HSE06": 0.257}, {"note": "Its form is shallow in r²SCAN, and may ionise in a larger cell. Its form leaves a lasting rearrangement of the film. Its form is of a sort that in HSE06 is almost never as stable as charge +1, except in Ga-rich films with no In.", "LAK": 0.272, "HSE06": 0.275}, {"note": "Its form leaves a lasting rearrangement of the film. Its form is of a sort that in HSE06 is almost never as stable as charge +1, except in Ga-rich films with no In.", "r²SCAN": 0.165, "LAK": 0.162, "HSE06": 0.165}, {"note": "Its form lies over another that a wider search found at its site. Its form is of a sort that in HSE06 is almost never as stable as charge +1, except in Ga-rich films with no In.", "r²SCAN": 0.28, "LAK": 0.279, "HSE06": 0.282}, {"note": "Its form is of a sort that in HSE06 is almost never as stable as charge +1, except in Ga-rich films with no In.", "r²SCAN": 0.257, "LAK": 0.256, "HSE06": 0.259}, {"note": "Its form leaves a lasting rearrangement of the film. Its form is of a sort that in HSE06 is almost never as stable as charge +1, except in Ga-rich films with no In.", "r²SCAN": 0.244, "LAK": 0.243, "HSE06": 0.247}, {"note": "Its form leaves a lasting rearrangement of the film. Its form is of a sort that in HSE06 is almost never as stable as charge +1, except in Ga-rich films with no In.", "r²SCAN": 0.267, "LAK": 0.267, "HSE06": 0.268}, {"note": "Its form is of a sort that in HSE06 is almost never as stable as charge +1, except in Ga-rich films with no In."}]}, {"quantity": "the size of ²H's C_Q at a hydroxyl's H at charge +1, in MHz", "methods_and_checks": ["Plane-wave PAW DFT in VASP 6.6.1, with the potentials In_d, Ga_d_GW, Zn, O and H, at 450 eV, in a periodic amorphous cell of about 72 metal atoms, made self-consistent at the one k-point (¼, ¼, ¼). Each run begins with a rough one in PBEsol, which in a charged cell gives a BRMIX warning, as it starts from neutral atoms. Every run is a single point at a structure that r²SCAN relaxed in our DFT code, in a cell that a learned potential had quenched. A defect's structure is a minimum from a search about one site. It needn't be the lowest there, nor its charge the stable one. The cell has one defect for about 100 O, and a uniform background cancels any charge. Its O are matched to the perfect film's by the least movement, which also names any vacant site, and a distance from the defect is from the nearest of that site and its H. r²SCAN and LAK are meta-GGAs, and HSE06 is a screened hybrid. A quadrupole coupling, as NMR sees it, is C_Q = eQV_zz/h, where V_zz is the largest principal value in size of the electric field gradient at the nucleus, with the atoms at rest and no spin. η is that tensor's asymmetry, from 0 to 1, and near 1 the sign of C_Q means little. Q is 2.85783 for ²H, −25.58 for ¹⁷O, 772 for ¹¹⁵In, 107 for ⁷¹Ga and 122 for ⁶⁷Zn, in mb (Pyykkö, Mol. Phys. 116, 1328, 2018), the last good to 8%. The cores are frozen, so their polarisation is left out. The atoms described are any H, any hydroxyl's O, the nearest metal to any H on metal and, where electrons are trapped, the nearby metal or pair of metals whose spheres gain most s electrons in r²SCAN. Beside an H, those must also match the metals that hold the electrons in our DFT code. If that leaves no O or no metal, the most changed one is added, which is that within 4 Å whose 1s level the defect moves most, up or down. In, Ga and Zn count as bonded to O within 2.65, 2.35 and 2.5 Å, and to H within 2.45, 2.2 and 2.25, and H to O within 1.3. Against PySCF's r²SCAN with all electrons in 11 small molecules, the gradients at In, Ga and Zn were on average 10 to 12% too small with the usual potentials, and 2 to 4% with semicore ones, which free the next s and p shells. With either they were about 4% too small at O, and 3% too large at H. In four cells of amorphous InGaZnO₄, semicore potentials raised In's by 10%, Ga's by 9% and Zn's by 4%. No value here is corrected for that. In five defects' cells with the usual potentials, a cutoff of 600 eV or four k-points moved an element's in r²SCAN by under 1% on average. No larger cell was tried, and no second code has repeated a film. Against seven measured couplings of Zn, Ga and O in crystalline oxides and hydroxides, r²SCAN's median miss was 20%, which misses our bar of 15%, LAK's 20% and HSE06's 18%. r²SCAN's were 20 to 26% too small at three Ga, 43% at the one Zn, and up to 17% too large at three O. With semicore potentials, which we tried afterwards, its median miss was 18%. We found none at In or H, or in a film."], "members": [{"r²SCAN": 0.271, "LAK": 0.271}, {"r²SCAN": 0.245, "LAK": 0.244, "HSE06": 0.246}, {"HSE06": 0.264}, {"r²SCAN": 0.234, "LAK": 0.233, "HSE06": 0.235}, {"note": "Its form lies over another that a wider search found at its site.", "r²SCAN": 0.231, "LAK": 0.229, "HSE06": 0.233}, {"r²SCAN": 0.236, "LAK": 0.235, "HSE06": 0.237}, {"note": "Its form lies over another that a wider search found at its site.", "r²SCAN": 0.229, "LAK": 0.227, "HSE06": 0.231}, {"r²SCAN": 0.142, "LAK": 0.137, "HSE06": 0.141}, {"r²SCAN": 0.13, "LAK": 0.124, "HSE06": 0.129}, {"r²SCAN": 0.269, "LAK": 0.269, "HSE06": 0.271}, {"note": "Its form leaves a lasting rearrangement of the film. Its form lies over another that a wider search found at its site.", "r²SCAN": 0.279, "LAK": 0.279, "HSE06": 0.28}, {"r²SCAN": 0.156, "LAK": 0.152, "HSE06": 0.156}, {"note": "Its form leaves a lasting rearrangement of the film.", "r²SCAN": 0.148, "LAK": 0.145, "HSE06": 0.148}, {"note": "Its form leaves a lasting rearrangement of the film.", "r²SCAN": 0.256, "LAK": 0.255, "HSE06": 0.257}, {"r²SCAN": 0.295, "LAK": 0.295, "HSE06": 0.296}, {"note": "Its form leaves a lasting rearrangement of the film. Its form lies over another that a wider search found at its site.", "r²SCAN": 0.251, "LAK": 0.25, "HSE06": 0.252}, {"note": "Its form leaves a lasting rearrangement of the film. Its form lies over another that a wider search found at its site.", "HSE06": 0.267}, {"HSE06": 0.275}, {"r²SCAN": 0.188, "LAK": 0.185, "HSE06": 0.188}, {"note": "Its form leaves a lasting rearrangement of the film.", "r²SCAN": 0.26, "LAK": 0.26, "HSE06": 0.261}, {"note": "Its form lies over another that a wider search found at its site.", "r²SCAN": 0.247, "LAK": 0.247, "HSE06": 0.248}, {"r²SCAN": 0.266, "LAK": 0.266, "HSE06": 0.267}, {"note": "Its form lies over another that a wider search found at its site.", "r²SCAN": 0.288, "LAK": 0.288, "HSE06": 0.291}, {"r²SCAN": 0.306, "LAK": 0.307, "HSE06": 0.308}, {"r²SCAN": 0.219, "LAK": 0.217, "HSE06": 0.219}, {"HSE06": 0.303}, {"note": "Its form leaves a lasting rearrangement of the film.", "r²SCAN": 0.267, "LAK": 0.266, "HSE06": 0.268}, {"note": "Its form leaves a lasting rearrangement of the film."}, {"note": "Its form lies over another that a wider search found at its site.", "r²SCAN": 0.279, "LAK": 0.279, "HSE06": 0.281}, {"note": "Its form leaves a lasting rearrangement of the film.", "HSE06": 0.275}, {"r²SCAN": 0.285, "LAK": 0.286, "HSE06": 0.286}, {"note": "Its form leaves a lasting rearrangement of the film.", "r²SCAN": 0.233, "LAK": 0.231, "HSE06": 0.234}, {"r²SCAN": 0.195, "LAK": 0.193, "HSE06": 0.195}, {"r²SCAN": 0.296}, {"r²SCAN": 0.306, "LAK": 0.307, "HSE06": 0.309}]}, {"quantity": "the size of ¹¹⁵In's C_Q at a metal with a share of the trapped electrons at charge −1 (with two electrons trapped on metals), in MHz", "methods_and_checks": ["Plane-wave PAW DFT in VASP 6.6.1, with the potentials In_d, Ga_d_GW, Zn, O and H, at 450 eV, in a periodic amorphous cell of about 72 metal atoms, made self-consistent at the one k-point (¼, ¼, ¼). Each run begins with a rough one in PBEsol, which in a charged cell gives a BRMIX warning, as it starts from neutral atoms. Every run is a single point at a structure that r²SCAN relaxed in our DFT code, in a cell that a learned potential had quenched. A defect's structure is a minimum from a search about one site. It needn't be the lowest there, nor its charge the stable one. The cell has one defect for about 100 O, and a uniform background cancels any charge. Its O are matched to the perfect film's by the least movement, which also names any vacant site, and a distance from the defect is from the nearest of that site and its H. r²SCAN and LAK are meta-GGAs, and HSE06 is a screened hybrid. A quadrupole coupling, as NMR sees it, is C_Q = eQV_zz/h, where V_zz is the largest principal value in size of the electric field gradient at the nucleus, with the atoms at rest and no spin. η is that tensor's asymmetry, from 0 to 1, and near 1 the sign of C_Q means little. Q is 2.85783 for ²H, −25.58 for ¹⁷O, 772 for ¹¹⁵In, 107 for ⁷¹Ga and 122 for ⁶⁷Zn, in mb (Pyykkö, Mol. Phys. 116, 1328, 2018), the last good to 8%. The cores are frozen, so their polarisation is left out. The atoms described are any H, any hydroxyl's O, the nearest metal to any H on metal and, where electrons are trapped, the nearby metal or pair of metals whose spheres gain most s electrons in r²SCAN. Beside an H, those must also match the metals that hold the electrons in our DFT code. If that leaves no O or no metal, the most changed one is added, which is that within 4 Å whose 1s level the defect moves most, up or down. In, Ga and Zn count as bonded to O within 2.65, 2.35 and 2.5 Å, and to H within 2.45, 2.2 and 2.25, and H to O within 1.3. Against PySCF's r²SCAN with all electrons in 11 small molecules, the gradients at In, Ga and Zn were on average 10 to 12% too small with the usual potentials, and 2 to 4% with semicore ones, which free the next s and p shells. With either they were about 4% too small at O, and 3% too large at H. In four cells of amorphous InGaZnO₄, semicore potentials raised In's by 10%, Ga's by 9% and Zn's by 4%. No value here is corrected for that. In five defects' cells with the usual potentials, a cutoff of 600 eV or four k-points moved an element's in r²SCAN by under 1% on average. No larger cell was tried, and no second code has repeated a film. Against seven measured couplings of Zn, Ga and O in crystalline oxides and hydroxides, r²SCAN's median miss was 20%, which misses our bar of 15%, LAK's 20% and HSE06's 18%. r²SCAN's were 20 to 26% too small at three Ga, 43% at the one Zn, and up to 17% too large at three O. With semicore potentials, which we tried afterwards, its median miss was 18%. We found none at In or H, or in a film."], "members": [{"member": "cell 1, site 118, In 13 (4 O)", "note": "Its form is shallow in r²SCAN, and may ionise in a larger cell. Its form is of a sort that in HSE06 is almost never as stable as charge +1, except in Ga-rich films with no In.", "r²SCAN": 319.0, "LAK": 321.0, "HSE06": 337.0}, {"member": "cell 1, site 118, In 17 (4 O)", "note": "Its form is shallow in r²SCAN, and may ionise in a larger cell. Its form is of a sort that in HSE06 is almost never as stable as charge +1, except in Ga-rich films with no In.", "r²SCAN": 257.0, "LAK": 261.0, "HSE06": 274.0}, {"member": "cell 1, site 158, In 7 (4 O)", "note": "Its form is of a sort that in HSE06 is almost never as stable as charge +1, except in Ga-rich films with no In.", "r²SCAN": 383.0, "LAK": 393.0, "HSE06": 408.0}, {"member": "cell 1, site 88, In 16 (3 O)", "note": "Its form is of a sort that in HSE06 is almost never as stable as charge +1, except in Ga-rich films with no In.", "r²SCAN": 293.0, "LAK": 304.0, "HSE06": 316.0}, {"member": "cell 1, site 88, In 22 (5 O)", "note": "Its form is of a sort that in HSE06 is almost never as stable as charge +1, except in Ga-rich films with no In.", "r²SCAN": 111.0, "LAK": 105.0}, {"member": "cell 2, site 107, In 14 (2 O)", "note": "Its form is shallow in r²SCAN, and may ionise in a larger cell. Its form leaves a lasting rearrangement of the film. Its form is of a sort that in HSE06 is almost never as stable as charge +1, except in Ga-rich films with no In.", "r²SCAN": 351.0, "LAK": 351.0, "HSE06": 362.0}, {"member": "cell 2, site 133, In 23 (3 O)", "note": "Its form is shallow in r²SCAN, and may ionise in a larger cell. Its form leaves a lasting rearrangement of the film. Its form lies over another that a wider search found at its site. Its form is of a sort that in HSE06 is almost never as stable as charge +1, except in Ga-rich films with no In.", "r²SCAN": 357.0, "LAK": 356.0, "HSE06": 371.0}, {"member": "cell 2, site 146, In 21 (3 O)", "note": "Its form leaves a lasting rearrangement of the film. Its form lies over another that a wider search found at its site. Its form is of a sort that in HSE06 is almost never as stable as charge +1, except in Ga-rich films with no In.", "r²SCAN": 540.0, "LAK": 545.0, "HSE06": 572.0}, {"member": "cell 2, site 146, from a search of the whole cell, In 21 (4 O)", "note": "Its form is shallow in r²SCAN, and may ionise in a larger cell. Its form leaves a lasting rearrangement of the film. Its form is of a sort that in HSE06 is almost never as stable as charge +1, except in Ga-rich films with no In.", "r²SCAN": 246.0, "LAK": 257.0, "HSE06": 262.0}, {"member": "cell 2, site 153, In 23 (4 O)", "note": "Its form is shallow in r²SCAN, and may ionise in a larger cell. Its form is of a sort that in HSE06 is almost never as stable as charge +1, except in Ga-rich films with no In.", "r²SCAN": 250.0, "LAK": 263.0, "HSE06": 281.0}, {"member": "cell 3, site 121, In 1 (4 O)", "note": "Its form is of a sort that in HSE06 is almost never as stable as charge +1, except in Ga-rich films with no In.", "LAK": 273.0, "HSE06": 286.0}, {"member": "cell 3, site 121, In 2 (4 O)", "note": "Its form is of a sort that in HSE06 is almost never as stable as charge +1, except in Ga-rich films with no In.", "r²SCAN": 273.0, "LAK": 284.0}, {"note": "Its form is shallow in r²SCAN, and may ionise in a larger cell. Its form is of a sort that in HSE06 is almost never as stable as charge +1, except in Ga-rich films with no In.", "r²SCAN": 198.0, "LAK": 203.0, "HSE06": 205.0}, {"member": "cell 3, site 91, In 21 (5 O)", "note": "Its form is shallow in r²SCAN, and may ionise in a larger cell. Its form is of a sort that in HSE06 is almost never as stable as charge +1, except in Ga-rich films with no In. Its form relaxes to another structure in HSE06.", "LAK": 302.0, "HSE06": 317.0}, {"member": "cell 4, site 121, In 2 (3 O)", "note": "Its form leaves a lasting rearrangement of the film. Its form is of a sort that in HSE06 is almost never as stable as charge +1, except in Ga-rich films with no In.", "r²SCAN": 266.0, "LAK": 273.0, "HSE06": 277.0}, {"note": "Its form is shallow in r²SCAN, and may ionise in a larger cell. Its form is of a sort that in HSE06 is almost never as stable as charge +1, except in Ga-rich films with no In."}, {"note": "Its form is shallow in r²SCAN, and may ionise in a larger cell. Its form is of a sort that in HSE06 is almost never as stable as charge +1, except in Ga-rich films with no In."}, {"member": "cell 4, site 79, In 15 (4 O)", "note": "Its form is shallow in r²SCAN, and may ionise in a larger cell. Its form lies over another that a wider search found at its site. Its form is of a sort that in HSE06 is almost never as stable as charge +1, except in Ga-rich films with no In.", "r²SCAN": 182.0, "LAK": 176.0, "HSE06": 185.0}, {"member": "cell 4, site 79, In 4 (3 O)", "note": "Its form is shallow in r²SCAN, and may ionise in a larger cell. Its form lies over another that a wider search found at its site. Its form is of a sort that in HSE06 is almost never as stable as charge +1, except in Ga-rich films with no In.", "r²SCAN": 261.0, "HSE06": 272.0}, {"member": "cell 4, site 84, In 20 (3 O)", "note": "Its form is shallow in r²SCAN, and may ionise in a larger cell. Its form leaves a lasting rearrangement of the film. Its form is of a sort that in HSE06 is almost never as stable as charge +1, except in Ga-rich films with no In.", "LAK": 293.0, "HSE06": 293.0}, {"note": "Its form is shallow in r²SCAN, and may ionise in a larger cell. Its form leaves a lasting rearrangement of the film. Its form is of a sort that in HSE06 is almost never as stable as charge +1, except in Ga-rich films with no In."}, {"note": "Its form is shallow in r²SCAN, and may ionise in a larger cell. Its form is of a sort that in HSE06 is almost never as stable as charge +1, except in Ga-rich films with no In."}, {"member": "cell 5, site 122, In 1 (4 O)", "note": "Its form leaves a lasting rearrangement of the film. Its form is of a sort that in HSE06 is almost never as stable as charge +1, except in Ga-rich films with no In.", "r²SCAN": 467.0, "LAK": 478.0, "HSE06": 496.0}, {"note": "Its form leaves a lasting rearrangement of the film. Its form is of a sort that in HSE06 is almost never as stable as charge +1, except in Ga-rich films with no In.", "r²SCAN": 367.0, "LAK": 370.0, "HSE06": 387.0}, {"member": "cell 6, site 100, In 7 (3 O)", "note": "Its form is shallow in r²SCAN, and may ionise in a larger cell. Its form leaves a lasting rearrangement of the film. Its form is of a sort that in HSE06 is almost never as stable as charge +1, except in Ga-rich films with no In. Its form relaxes to another structure in HSE06.", "LAK": 283.0}, {"member": "cell 6, site 118, In 14 (3 O)", "note": "Its form leaves a lasting rearrangement of the film. Its form is of a sort that in HSE06 is almost never as stable as charge +1, except in Ga-rich films with no In.", "r²SCAN": 352.0, "LAK": 359.0, "HSE06": 375.0}, {"note": "Its form leaves a lasting rearrangement of the film. Its form is of a sort that in HSE06 is almost never as stable as charge +1, except in Ga-rich films with no In.", "r²SCAN": 416.0, "LAK": 417.0, "HSE06": 437.0}, {"member": "cell 7, site 137, In 21 (3 O)", "note": "Its form leaves a lasting rearrangement of the film. Its form lies over another that a wider search found at its site. Its form is of a sort that in HSE06 is almost never as stable as charge +1, except in Ga-rich films with no In.", "r²SCAN": 354.0, "LAK": 368.0, "HSE06": 373.0}, {"note": "Its form leaves a lasting rearrangement of the film. Its form is of a sort that in HSE06 is almost never as stable as charge +1, except in Ga-rich films with no In.", "r²SCAN": 312.0, "LAK": 320.0, "HSE06": 327.0}, {"member": "cell 7, site 154, In 8 (4 O)", "note": "Its form is shallow in r²SCAN, and may ionise in a larger cell. Its form leaves a lasting rearrangement of the film. Its form is of a sort that in HSE06 is almost never as stable as charge +1, except in Ga-rich films with no In.", "r²SCAN": 326.0, "LAK": 340.0, "HSE06": 352.0}, {"member": "cell 8, site 107, In 18 (3 O)", "note": "Its form lies over another that a wider search found at its site. Its form is of a sort that in HSE06 is almost never as stable as charge +1, except in Ga-rich films with no In.", "r²SCAN": 370.0, "LAK": 379.0, "HSE06": 393.0}, {"member": "cell 8, site 107, from a search of the whole cell, In 18 (4 O)", "note": "Its form is of a sort that in HSE06 is almost never as stable as charge +1, except in Ga-rich films with no In.", "r²SCAN": 352.0, "LAK": 360.0, "HSE06": 373.0}, {"member": "cell 8, site 107, from a search of the whole cell, In 2 (4 O)", "note": "Its form is of a sort that in HSE06 is almost never as stable as charge +1, except in Ga-rich films with no In.", "LAK": 280.0}, {"member": "cell 8, site 125, In 20 (4 O)", "note": "Its form leaves a lasting rearrangement of the film. Its form is of a sort that in HSE06 is almost never as stable as charge +1, except in Ga-rich films with no In.", "r²SCAN": 330.0, "LAK": 344.0, "HSE06": 352.0}, {"member": "cell 8, site 125, In 7 (5 O)", "note": "Its form leaves a lasting rearrangement of the film. Its form is of a sort that in HSE06 is almost never as stable as charge +1, except in Ga-rich films with no In.", "r²SCAN": 338.0, "LAK": 344.0, "HSE06": 360.0}, {"member": "cell 8, site 156, In 6 (3 O)", "note": "Its form leaves a lasting rearrangement of the film. Its form is of a sort that in HSE06 is almost never as stable as charge +1, except in Ga-rich films with no In.", "r²SCAN": 388.0, "LAK": 398.0, "HSE06": 413.0}, {"member": "cell 8, site 81, In 13 (4 O)", "note": "Its form is of a sort that in HSE06 is almost never as stable as charge +1, except in Ga-rich films with no In."}, {"member": "cell 8, site 81, In 14 (4 O)", "note": "Its form is of a sort that in HSE06 is almost never as stable as charge +1, except in Ga-rich films with no In."}]}, {"quantity": "the size of ¹⁷O's C_Q at a hydroxyl's O at charge −1 (with two electrons trapped on metals), in MHz", "methods_and_checks": ["Plane-wave PAW DFT in VASP 6.6.1, with the potentials In_d, Ga_d_GW, Zn, O and H, at 450 eV, in a periodic amorphous cell of about 72 metal atoms, made self-consistent at the one k-point (¼, ¼, ¼). Each run begins with a rough one in PBEsol, which in a charged cell gives a BRMIX warning, as it starts from neutral atoms. Every run is a single point at a structure that r²SCAN relaxed in our DFT code, in a cell that a learned potential had quenched. A defect's structure is a minimum from a search about one site. It needn't be the lowest there, nor its charge the stable one. The cell has one defect for about 100 O, and a uniform background cancels any charge. Its O are matched to the perfect film's by the least movement, which also names any vacant site, and a distance from the defect is from the nearest of that site and its H. r²SCAN and LAK are meta-GGAs, and HSE06 is a screened hybrid. A quadrupole coupling, as NMR sees it, is C_Q = eQV_zz/h, where V_zz is the largest principal value in size of the electric field gradient at the nucleus, with the atoms at rest and no spin. η is that tensor's asymmetry, from 0 to 1, and near 1 the sign of C_Q means little. Q is 2.85783 for ²H, −25.58 for ¹⁷O, 772 for ¹¹⁵In, 107 for ⁷¹Ga and 122 for ⁶⁷Zn, in mb (Pyykkö, Mol. Phys. 116, 1328, 2018), the last good to 8%. The cores are frozen, so their polarisation is left out. The atoms described are any H, any hydroxyl's O, the nearest metal to any H on metal and, where electrons are trapped, the nearby metal or pair of metals whose spheres gain most s electrons in r²SCAN. Beside an H, those must also match the metals that hold the electrons in our DFT code. If that leaves no O or no metal, the most changed one is added, which is that within 4 Å whose 1s level the defect moves most, up or down. In, Ga and Zn count as bonded to O within 2.65, 2.35 and 2.5 Å, and to H within 2.45, 2.2 and 2.25, and H to O within 1.3. Against PySCF's r²SCAN with all electrons in 11 small molecules, the gradients at In, Ga and Zn were on average 10 to 12% too small with the usual potentials, and 2 to 4% with semicore ones, which free the next s and p shells. With either they were about 4% too small at O, and 3% too large at H. In four cells of amorphous InGaZnO₄, semicore potentials raised In's by 10%, Ga's by 9% and Zn's by 4%. No value here is corrected for that. In five defects' cells with the usual potentials, a cutoff of 600 eV or four k-points moved an element's in r²SCAN by under 1% on average. No larger cell was tried, and no second code has repeated a film. Against seven measured couplings of Zn, Ga and O in crystalline oxides and hydroxides, r²SCAN's median miss was 20%, which misses our bar of 15%, LAK's 20% and HSE06's 18%. r²SCAN's were 20 to 26% too small at three Ga, 43% at the one Zn, and up to 17% too large at three O. With semicore potentials, which we tried afterwards, its median miss was 18%. We found none at In or H, or in a film."], "members": [{"member": "cell 1, site 118, O 122 (In2)", "note": "Its form is shallow in r²SCAN, and may ionise in a larger cell. Its form is of a sort that in HSE06 is almost never as stable as charge +1, except in Ga-rich films with no In.", "r²SCAN": 6.13, "LAK": 6.44, "HSE06": 6.2}, {"member": "cell 1, site 146, O 157 (GaZn2)", "note": "Its form is of a sort that in HSE06 is almost never as stable as charge +1, except in Ga-rich films with no In.", "r²SCAN": 5.33, "LAK": 5.68, "HSE06": 5.39}, {"note": "Its form is of a sort that in HSE06 is almost never as stable as charge +1, except in Ga-rich films with no In.", "r²SCAN": 6.27, "LAK": 6.61}, {"member": "cell 1, site 88, O 81 (Ga)", "note": "Its form is of a sort that in HSE06 is almost never as stable as charge +1, except in Ga-rich films with no In.", "r²SCAN": 7.06, "LAK": 7.13, "HSE06": 7.19}, {"member": "cell 2, site 107, O 107 (Ga2)", "note": "Its form is shallow in r²SCAN, and may ionise in a larger cell. Its form leaves a lasting rearrangement of the film. Its form is of a sort that in HSE06 is almost never as stable as charge +1, except in Ga-rich films with no In.", "r²SCAN": 4.84, "LAK": 4.98}, {"member": "cell 2, site 133, O 143 (In2Zn)", "note": "Its form is shallow in r²SCAN, and may ionise in a larger cell. Its form leaves a lasting rearrangement of the film. Its form lies over another that a wider search found at its site. Its form is of a sort that in HSE06 is almost never as stable as charge +1, except in Ga-rich films with no In.", "r²SCAN": 3.89, "LAK": 4.07, "HSE06": 3.95}, {"member": "cell 2, site 146, O 156 (In3)", "note": "Its form leaves a lasting rearrangement of the film. Its form lies over another that a wider search found at its site. Its form is of a sort that in HSE06 is almost never as stable as charge +1, except in Ga-rich films with no In.", "r²SCAN": 5.6, "LAK": 5.93, "HSE06": 5.6}, {"member": "cell 2, site 146, from a search of the whole cell, O 88 (In2Zn)", "note": "Its form is shallow in r²SCAN, and may ionise in a larger cell. Its form leaves a lasting rearrangement of the film. Its form is of a sort that in HSE06 is almost never as stable as charge +1, except in Ga-rich films with no In.", "r²SCAN": 3.82, "LAK": 4.19, "HSE06": 3.92}, {"member": "cell 2, site 153, O 73 (InZn2)", "note": "Its form is shallow in r²SCAN, and may ionise in a larger cell. Its form is of a sort that in HSE06 is almost never as stable as charge +1, except in Ga-rich films with no In.", "r²SCAN": 3.94, "LAK": 4.25, "HSE06": 4.04}, {"member": "cell 3, site 101, O 147 (In2)", "note": "Its form is shallow in r²SCAN, and may ionise in a larger cell. Its form is of a sort that in HSE06 is almost never as stable as charge +1, except in Ga-rich films with no In.", "r²SCAN": 7.29, "LAK": 7.45, "HSE06": 7.36}, {"member": "cell 3, site 121, O 164 (In2Zn)", "note": "Its form is of a sort that in HSE06 is almost never as stable as charge +1, except in Ga-rich films with no In.", "r²SCAN": 5.46, "LAK": 5.68, "HSE06": 5.47}, {"note": "Its form is shallow in r²SCAN, and may ionise in a larger cell. Its form is of a sort that in HSE06 is almost never as stable as charge +1, except in Ga-rich films with no In.", "r²SCAN": 3.49, "LAK": 3.75, "HSE06": 3.56}, {"member": "cell 3, site 91, O 83 (InGaZn)", "note": "Its form is shallow in r²SCAN, and may ionise in a larger cell. Its form is of a sort that in HSE06 is almost never as stable as charge +1, except in Ga-rich films with no In. Its form relaxes to another structure in HSE06.", "r²SCAN": 6.69, "LAK": 6.7, "HSE06": 6.93}, {"member": "cell 4, site 121, O 125 (GaZn)", "note": "Its form leaves a lasting rearrangement of the film. Its form is of a sort that in HSE06 is almost never as stable as charge +1, except in Ga-rich films with no In.", "r²SCAN": 6.36, "LAK": 6.57, "HSE06": 6.4}, {"note": "Its form is shallow in r²SCAN, and may ionise in a larger cell. Its form is of a sort that in HSE06 is almost never as stable as charge +1, except in Ga-rich films with no In."}, {"member": "cell 4, site 79, O 122 (In2)", "note": "Its form is shallow in r²SCAN, and may ionise in a larger cell. Its form lies over another that a wider search found at its site. Its form is of a sort that in HSE06 is almost never as stable as charge +1, except in Ga-rich films with no In.", "r²SCAN": 3.46, "LAK": 3.51, "HSE06": 3.51}, {"member": "cell 4, site 84, O 78 (Ga2Zn)", "note": "Its form is shallow in r²SCAN, and may ionise in a larger cell. Its form leaves a lasting rearrangement of the film. Its form is of a sort that in HSE06 is almost never as stable as charge +1, except in Ga-rich films with no In.", "r²SCAN": 3.95, "LAK": 3.96, "HSE06": 4.03}, {"note": "Its form is shallow in r²SCAN, and may ionise in a larger cell. Its form leaves a lasting rearrangement of the film. Its form is of a sort that in HSE06 is almost never as stable as charge +1, except in Ga-rich films with no In."}, {"note": "Its form is shallow in r²SCAN, and may ionise in a larger cell. Its form is of a sort that in HSE06 is almost never as stable as charge +1, except in Ga-rich films with no In."}, {"member": "cell 5, site 122, O 88 (InGaZn)", "note": "Its form leaves a lasting rearrangement of the film. Its form is of a sort that in HSE06 is almost never as stable as charge +1, except in Ga-rich films with no In.", "r²SCAN": 6.16, "LAK": 6.4, "HSE06": 6.19}, {"note": "Its form leaves a lasting rearrangement of the film. Its form is of a sort that in HSE06 is almost never as stable as charge +1, except in Ga-rich films with no In.", "r²SCAN": 4.77, "LAK": 4.71, "HSE06": 4.84}, {"member": "cell 6, site 100, O 122 (In2Zn)", "note": "Its form is shallow in r²SCAN, and may ionise in a larger cell. Its form leaves a lasting rearrangement of the film. Its form is of a sort that in HSE06 is almost never as stable as charge +1, except in Ga-rich films with no In. Its form relaxes to another structure in HSE06.", "r²SCAN": 6.11, "HSE06": 6.08}, {"member": "cell 6, site 118, O 82 (InZn2)", "note": "Its form leaves a lasting rearrangement of the film. Its form is of a sort that in HSE06 is almost never as stable as charge +1, except in Ga-rich films with no In.", "r²SCAN": 6.64, "LAK": 6.84, "HSE06": 6.7}, {"note": "Its form leaves a lasting rearrangement of the film. Its form is of a sort that in HSE06 is almost never as stable as charge +1, except in Ga-rich films with no In.", "r²SCAN": 6.19, "LAK": 6.4, "HSE06": 6.28}, {"member": "cell 6, site 80, O 77 (In2)", "note": "Its form is of a sort that in HSE06 is almost never as stable as charge +1, except in Ga-rich films with no In.", "r²SCAN": 6.68, "LAK": 6.45, "HSE06": 6.89}, {"note": "Its form leaves a lasting rearrangement of the film. Its form lies over another that a wider search found at its site. Its form is of a sort that in HSE06 is almost never as stable as charge +1, except in Ga-rich films with no In.", "r²SCAN": 5.03}, {"note": "Its form leaves a lasting rearrangement of the film. Its form is of a sort that in HSE06 is almost never as stable as charge +1, except in Ga-rich films with no In.", "r²SCAN": 4.36, "LAK": 4.61, "HSE06": 4.4}, {"member": "cell 7, site 154, O 154 (InGa)", "note": "Its form is shallow in r²SCAN, and may ionise in a larger cell. Its form leaves a lasting rearrangement of the film. Its form is of a sort that in HSE06 is almost never as stable as charge +1, except in Ga-rich films with no In.", "r²SCAN": 5.88, "HSE06": 5.84}, {"member": "cell 7, site 73, O 128 (In2Ga)", "note": "Its form leaves a lasting rearrangement of the film. Its form is of a sort that in HSE06 is almost never as stable as charge +1, except in Ga-rich films with no In.", "r²SCAN": 4.89, "LAK": 4.82, "HSE06": 4.96}, {"member": "cell 8, site 107, O 116 (InZn2)", "note": "Its form lies over another that a wider search found at its site. Its form is of a sort that in HSE06 is almost never as stable as charge +1, except in Ga-rich films with no In.", "r²SCAN": 5.83, "LAK": 6.09, "HSE06": 5.91}, {"member": "cell 8, site 107, from a search of the whole cell, O 116 (InZn2)", "note": "Its form is of a sort that in HSE06 is almost never as stable as charge +1, except in Ga-rich films with no In.", "r²SCAN": 5.45, "LAK": 5.72, "HSE06": 5.52}, {"member": "cell 8, site 125, O 164 (Ga2Zn)", "note": "Its form leaves a lasting rearrangement of the film. Its form is of a sort that in HSE06 is almost never as stable as charge +1, except in Ga-rich films with no In.", "r²SCAN": 4.73, "LAK": 5.07, "HSE06": 4.74}, {"member": "cell 8, site 156, O 111 (InGaZn)", "note": "Its form leaves a lasting rearrangement of the film. Its form is of a sort that in HSE06 is almost never as stable as charge +1, except in Ga-rich films with no In.", "r²SCAN": 6.62, "LAK": 6.8, "HSE06": 6.65}, {"member": "cell 8, site 81, O 82 (In4)", "note": "Its form is of a sort that in HSE06 is almost never as stable as charge +1, except in Ga-rich films with no In."}]}, {"quantity": "the size of ¹⁷O's C_Q at the most changed O within 4 Å at charge −1, in MHz", "methods_and_checks": ["Plane-wave PAW DFT in VASP 6.6.1, with the potentials In_d, Ga_d_GW, Zn, O and H, at 450 eV, in a periodic amorphous cell of about 72 metal atoms, made self-consistent at the one k-point (¼, ¼, ¼). Each run begins with a rough one in PBEsol, which in a charged cell gives a BRMIX warning, as it starts from neutral atoms. Every run is a single point at a structure that r²SCAN relaxed in our DFT code, in a cell that a learned potential had quenched. A defect's structure is a minimum from a search about one site. It needn't be the lowest there, nor its charge the stable one. The cell has one defect for about 100 O, and a uniform background cancels any charge. Its O are matched to the perfect film's by the least movement, which also names any vacant site, and a distance from the defect is from the nearest of that site and its H. r²SCAN and LAK are meta-GGAs, and HSE06 is a screened hybrid. A quadrupole coupling, as NMR sees it, is C_Q = eQV_zz/h, where V_zz is the largest principal value in size of the electric field gradient at the nucleus, with the atoms at rest and no spin. η is that tensor's asymmetry, from 0 to 1, and near 1 the sign of C_Q means little. Q is 2.85783 for ²H, −25.58 for ¹⁷O, 772 for ¹¹⁵In, 107 for ⁷¹Ga and 122 for ⁶⁷Zn, in mb (Pyykkö, Mol. Phys. 116, 1328, 2018), the last good to 8%. The cores are frozen, so their polarisation is left out. The atoms described are any H, any hydroxyl's O, the nearest metal to any H on metal and, where electrons are trapped, the nearby metal or pair of metals whose spheres gain most s electrons in r²SCAN. Beside an H, those must also match the metals that hold the electrons in our DFT code. If that leaves no O or no metal, the most changed one is added, which is that within 4 Å whose 1s level the defect moves most, up or down. In, Ga and Zn count as bonded to O within 2.65, 2.35 and 2.5 Å, and to H within 2.45, 2.2 and 2.25, and H to O within 1.3. Against PySCF's r²SCAN with all electrons in 11 small molecules, the gradients at In, Ga and Zn were on average 10 to 12% too small with the usual potentials, and 2 to 4% with semicore ones, which free the next s and p shells. With either they were about 4% too small at O, and 3% too large at H. In four cells of amorphous InGaZnO₄, semicore potentials raised In's by 10%, Ga's by 9% and Zn's by 4%. No value here is corrected for that. In five defects' cells with the usual potentials, a cutoff of 600 eV or four k-points moved an element's in r²SCAN by under 1% on average. No larger cell was tried, and no second code has repeated a film. Against seven measured couplings of Zn, Ga and O in crystalline oxides and hydroxides, r²SCAN's median miss was 20%, which misses our bar of 15%, LAK's 20% and HSE06's 18%. r²SCAN's were 20 to 26% too small at three Ga, 43% at the one Zn, and up to 17% too large at three O. With semicore potentials, which we tried afterwards, its median miss was 18%. We found none at In or H, or in a film."], "members": [{"member": "cell 1, site 118, O 125 (InGaZn)", "note": "Its form leaves a lasting rearrangement of the film. Its form is of a sort that usually isn't the lowest at this charge.", "r²SCAN": 5.3, "LAK": 4.85}, {"member": "cell 1, site 146, O 92 (GaZn2)", "note": "Its form is of a sort that usually isn't the lowest at this charge.", "r²SCAN": 4.85, "LAK": 4.61, "HSE06": 4.98}, {"note": "Its form is of a sort that usually isn't the lowest at this charge.", "r²SCAN": 5.78, "LAK": 5.32, "HSE06": 6.04}, {"member": "cell 1, site 88, O 87 (Ga2Zn)", "note": "Its form is of a sort that usually isn't the lowest at this charge.", "r²SCAN": 5.46, "LAK": 5.05}, {"member": "cell 2, site 107, O 107 (InGa2)", "note": "Its form is of a sort that usually isn't the lowest at this charge.", "r²SCAN": 6.39, "LAK": 6.03, "HSE06": 6.6}, {"member": "cell 2, site 133, O 166 (Zn4)", "note": "Its form is of a sort that usually isn't the lowest at this charge.", "r²SCAN": 4.35, "LAK": 4.14, "HSE06": 4.53}, {"member": "cell 2, site 146, O 150 (InGa2)", "note": "Its form leaves a lasting rearrangement of the film. Its form is of a sort that usually isn't the lowest at this charge.", "r²SCAN": 5.49, "LAK": 5.21, "HSE06": 5.71}, {"member": "cell 2, site 153, O 153 (InGaZn2)", "note": "Its form leaves a lasting rearrangement of the film. Its form is of a sort that usually isn't the lowest at this charge.", "r²SCAN": 3.45, "LAK": 3.24, "HSE06": 3.63}, {"member": "cell 3, site 101, O 92 (InGaZn)", "note": "Its form is of a sort that usually isn't the lowest at this charge.", "r²SCAN": 6.15, "LAK": 5.87, "HSE06": 6.3}, {"member": "cell 3, site 121, O 137 (GaZn3)", "note": "Its form leaves a lasting rearrangement of the film. Its form is of a sort that usually isn't the lowest at this charge.", "r²SCAN": 3.82, "LAK": 3.6, "HSE06": 3.96}, {"note": "Its form is of a sort that usually isn't the lowest at this charge.", "r²SCAN": 3.79, "LAK": 3.7, "HSE06": 3.87}, {"member": "cell 3, site 91, O 96 (InGaZn2)", "note": "Its form is of a sort that usually isn't the lowest at this charge.", "r²SCAN": 2.58, "LAK": 2.51, "HSE06": 2.65}, {"member": "cell 4, site 121, O 116 (In2Zn2)", "note": "Its form leaves a lasting rearrangement of the film. Its form is of a sort that usually isn't the lowest at this charge.", "r²SCAN": 1.74, "LAK": 1.66, "HSE06": 1.73}, {"note": "Its form is of a sort that usually isn't the lowest at this charge.", "LAK": 1.83, "HSE06": 1.94}, {"note": "Its form is of a sort that usually isn't the lowest at this charge."}, {"member": "cell 4, site 84, O 94 (InGa2)", "note": "Its form is of a sort that usually isn't the lowest at this charge.", "r²SCAN": 4.25, "LAK": 4.02, "HSE06": 4.41}, {"note": "Its form leaves a lasting rearrangement of the film. Its form is of a sort that usually isn't the lowest at this charge."}, {"note": "Its form is of a sort that usually isn't the lowest at this charge.", "r²SCAN": 2.52, "LAK": 2.29, "HSE06": 2.66}, {"member": "cell 5, site 122, O 131 (In2Zn)", "note": "Its form leaves a lasting rearrangement of the film. Its form is of a sort that usually isn't the lowest at this charge.", "r²SCAN": 5.73, "LAK": 5.37, "HSE06": 6.02}, {"note": "Its form is of a sort that usually isn't the lowest at this charge.", "r²SCAN": 4.99, "LAK": 4.76, "HSE06": 5.13}, {"member": "cell 6, site 100, O 158 (InGaZn2)", "note": "Its form leaves a lasting rearrangement of the film. Its form is of a sort that usually isn't the lowest at this charge.", "r²SCAN": 2.76, "LAK": 2.65, "HSE06": 2.74}, {"member": "cell 6, site 118, O 127 (In3Ga)", "note": "Its form is of a sort that usually isn't the lowest at this charge.", "r²SCAN": 1.65, "LAK": 1.56, "HSE06": 1.72}, {"note": "Its form leaves a lasting rearrangement of the film. Its form is of a sort that usually isn't the lowest at this charge.", "r²SCAN": 1.7, "LAK": 1.61, "HSE06": 1.84}, {"member": "cell 6, site 80, O 72 (In2Ga)", "note": "Its form is of a sort that usually isn't the lowest at this charge.", "r²SCAN": 5.4, "LAK": 4.99, "HSE06": 5.67}, {"member": "cell 7, site 137, O 138 (In2Ga)", "note": "Its form is of a sort that usually isn't the lowest at this charge.", "r²SCAN": 6.25, "LAK": 5.85, "HSE06": 6.47}, {"note": "Its form is of a sort that usually isn't the lowest at this charge.", "r²SCAN": 5.32, "LAK": 4.94, "HSE06": 5.5}, {"member": "cell 7, site 154, O 93 (InZn3)", "note": "Its form is of a sort that usually isn't the lowest at this charge.", "r²SCAN": 2.23, "LAK": 2.05, "HSE06": 2.33}, {"member": "cell 7, site 73, O 89 (In2Ga)", "note": "Its form is of a sort that usually isn't the lowest at this charge.", "r²SCAN": 5.16, "LAK": 4.82, "HSE06": 5.34}, {"member": "cell 8, site 107, O 75 (Ga2)", "note": "Its form is of a sort that usually isn't the lowest at this charge. Its form relaxes to another structure in HSE06.", "r²SCAN": 5.68, "LAK": 5.32, "HSE06": 5.92}, {"member": "cell 8, site 125, O 109 (InGaZn)", "note": "Its form is of a sort that usually isn't the lowest at this charge.", "r²SCAN": 5.45, "LAK": 5.1, "HSE06": 5.62}, {"member": "cell 8, site 156, O 144 (Ga3Zn)", "note": "Its form is of a sort that usually isn't the lowest at this charge.", "r²SCAN": 3.22, "LAK": 3.09, "HSE06": 3.35}, {"member": "cell 8, site 81, O 118 (In2Ga)", "note": "Its form is of a sort that usually isn't the lowest at this charge.", "r²SCAN": 3.93, "LAK": 3.7, "HSE06": 4.08}]}, {"quantity": "the size of ¹⁷O's C_Q at a hydroxyl's O at charge +1, in MHz", "methods_and_checks": ["Plane-wave PAW DFT in VASP 6.6.1, with the potentials In_d, Ga_d_GW, Zn, O and H, at 450 eV, in a periodic amorphous cell of about 72 metal atoms, made self-consistent at the one k-point (¼, ¼, ¼). Each run begins with a rough one in PBEsol, which in a charged cell gives a BRMIX warning, as it starts from neutral atoms. Every run is a single point at a structure that r²SCAN relaxed in our DFT code, in a cell that a learned potential had quenched. A defect's structure is a minimum from a search about one site. It needn't be the lowest there, nor its charge the stable one. The cell has one defect for about 100 O, and a uniform background cancels any charge. Its O are matched to the perfect film's by the least movement, which also names any vacant site, and a distance from the defect is from the nearest of that site and its H. r²SCAN and LAK are meta-GGAs, and HSE06 is a screened hybrid. A quadrupole coupling, as NMR sees it, is C_Q = eQV_zz/h, where V_zz is the largest principal value in size of the electric field gradient at the nucleus, with the atoms at rest and no spin. η is that tensor's asymmetry, from 0 to 1, and near 1 the sign of C_Q means little. Q is 2.85783 for ²H, −25.58 for ¹⁷O, 772 for ¹¹⁵In, 107 for ⁷¹Ga and 122 for ⁶⁷Zn, in mb (Pyykkö, Mol. Phys. 116, 1328, 2018), the last good to 8%. The cores are frozen, so their polarisation is left out. The atoms described are any H, any hydroxyl's O, the nearest metal to any H on metal and, where electrons are trapped, the nearby metal or pair of metals whose spheres gain most s electrons in r²SCAN. Beside an H, those must also match the metals that hold the electrons in our DFT code. If that leaves no O or no metal, the most changed one is added, which is that within 4 Å whose 1s level the defect moves most, up or down. In, Ga and Zn count as bonded to O within 2.65, 2.35 and 2.5 Å, and to H within 2.45, 2.2 and 2.25, and H to O within 1.3. Against PySCF's r²SCAN with all electrons in 11 small molecules, the gradients at In, Ga and Zn were on average 10 to 12% too small with the usual potentials, and 2 to 4% with semicore ones, which free the next s and p shells. With either they were about 4% too small at O, and 3% too large at H. In four cells of amorphous InGaZnO₄, semicore potentials raised In's by 10%, Ga's by 9% and Zn's by 4%. No value here is corrected for that. In five defects' cells with the usual potentials, a cutoff of 600 eV or four k-points moved an element's in r²SCAN by under 1% on average. No larger cell was tried, and no second code has repeated a film. Against seven measured couplings of Zn, Ga and O in crystalline oxides and hydroxides, r²SCAN's median miss was 20%, which misses our bar of 15%, LAK's 20% and HSE06's 18%. r²SCAN's were 20 to 26% too small at three Ga, 43% at the one Zn, and up to 17% too large at three O. With semicore potentials, which we tried afterwards, its median miss was 18%. We found none at In or H, or in a film."], "members": [{"member": "cell 1, site 118, O 132 (InGaZn)", "r²SCAN": 6.04, "LAK": 6.25, "HSE06": 6.08}, {"member": "cell 1, site 146, O 157 (GaZn2)", "LAK": 5.81}, {"member": "cell 1, site 158, O 158 (In2Zn)", "r²SCAN": 5.53, "LAK": 5.86, "HSE06": 5.55}, {"member": "cell 1, site 88, O 88 (InGa)", "r²SCAN": 5.58, "HSE06": 5.67}, {"member": "cell 2, site 107, O 119 (Zn2)", "note": "Its form lies over another that a wider search found at its site.", "r²SCAN": 6.3, "LAK": 6.1, "HSE06": 6.45}, {"member": "cell 2, site 107, from a later search, O 119 (GaZn2)", "r²SCAN": 4.3, "LAK": 4.53, "HSE06": 4.38}, {"member": "cell 2, site 133, O 143 (InZn)", "note": "Its form lies over another that a wider search found at its site.", "r²SCAN": 4.56, "LAK": 4.84, "HSE06": 4.62}, {"member": "cell 2, site 146, O 88 (In2Zn)", "r²SCAN": 3.33, "LAK": 3.41, "HSE06": 3.42}, {"member": "cell 2, site 153, O 143 (InZn2)", "r²SCAN": 2.76, "LAK": 3.05, "HSE06": 2.8}, {"member": "cell 3, site 101, O 80 (InZn2)", "r²SCAN": 5.93, "LAK": 6.25, "HSE06": 5.92}, {"member": "cell 3, site 121, O 164 (In2Zn)", "note": "Its form leaves a lasting rearrangement of the film. Its form lies over another that a wider search found at its site.", "r²SCAN": 6.44, "LAK": 6.66, "HSE06": 6.48}, {"r²SCAN": 4.3, "LAK": 4.47, "HSE06": 4.37}, {"member": "cell 3, site 91, O 118 (InGa)", "note": "Its form leaves a lasting rearrangement of the film.", "r²SCAN": 6.4, "LAK": 6.24, "HSE06": 6.53}, {"member": "cell 4, site 121, O 165 (In3)", "note": "Its form leaves a lasting rearrangement of the film.", "r²SCAN": 5.17, "LAK": 5.52, "HSE06": 5.13}, {"LAK": 7.04, "HSE06": 7.21}, {"member": "cell 4, site 79, O 107 (InGa2)", "note": "Its form leaves a lasting rearrangement of the film. Its form lies over another that a wider search found at its site.", "r²SCAN": 5.51, "LAK": 5.56, "HSE06": 5.64}, {"member": "cell 4, site 79, from a later search, O 99 (GaZn)", "r²SCAN": 6.34, "LAK": 6.53, "HSE06": 6.37}, {"member": "cell 4, site 84, O 129 (InGaZn)", "note": "Its form leaves a lasting rearrangement of the film. Its form lies over another that a wider search found at its site.", "r²SCAN": 5.14, "LAK": 5.41, "HSE06": 5.18}, {"r²SCAN": 6.08, "LAK": 6.35, "HSE06": 6.1}, {"r²SCAN": 4.99, "LAK": 5.22}, {"member": "cell 5, site 122, O 132 (In2Zn)", "note": "Its form leaves a lasting rearrangement of the film.", "r²SCAN": 4.94, "LAK": 5.2, "HSE06": 4.99}, {"note": "Its form lies over another that a wider search found at its site.", "r²SCAN": 5.4, "LAK": 5.62}, {"r²SCAN": 5.93, "LAK": 6.19, "HSE06": 5.99}, {"member": "cell 6, site 100, O 122 (In2Zn2)", "note": "Its form lies over another that a wider search found at its site.", "r²SCAN": 6.01, "LAK": 6.41, "HSE06": 5.96}, {"member": "cell 6, site 118, O 82 (InZn2)", "r²SCAN": 6.98, "LAK": 7.21}, {"r²SCAN": 4.36, "LAK": 4.68, "HSE06": 4.38}, {"member": "cell 6, site 80, O 80 (In2Zn)", "r²SCAN": 6.4, "LAK": 6.69, "HSE06": 6.39}, {"member": "cell 7, site 137, O 137 (InZn2)", "note": "Its form leaves a lasting rearrangement of the film.", "r²SCAN": 5.65, "LAK": 5.99, "HSE06": 5.67}, {"note": "Its form leaves a lasting rearrangement of the film."}, {"member": "cell 7, site 154, O 154 (InZn)", "note": "Its form lies over another that a wider search found at its site.", "r²SCAN": 6.02, "LAK": 6.31, "HSE06": 6.08}, {"member": "cell 7, site 154, from a later search, O 140 (In2Zn)", "note": "Its form leaves a lasting rearrangement of the film.", "r²SCAN": 5.62, "LAK": 5.89, "HSE06": 5.73}, {"member": "cell 7, site 73, O 165 (In2)", "LAK": 6.45}, {"note": "Its form leaves a lasting rearrangement of the film.", "r²SCAN": 6.32, "LAK": 6.04, "HSE06": 6.54}, {"member": "cell 8, site 125, O 161 (InGaZn)", "r²SCAN": 4.7, "LAK": 4.81, "HSE06": 4.83}, {"member": "cell 8, site 156, O 140 (Ga2Zn)", "r²SCAN": 6.61, "LAK": 6.85, "HSE06": 6.6}, {"member": "cell 8, site 81, O 128 (InGaZn)", "r²SCAN": 6.15, "LAK": 6.5, "HSE06": 6.14}]}, {"quantity": "the size of ⁷¹Ga's C_Q at a metal with a share of the trapped electrons at charge −1 (with two electrons trapped on metals), in MHz", "methods_and_checks": ["Plane-wave PAW DFT in VASP 6.6.1, with the potentials In_d, Ga_d_GW, Zn, O and H, at 450 eV, in a periodic amorphous cell of about 72 metal atoms, made self-consistent at the one k-point (¼, ¼, ¼). Each run begins with a rough one in PBEsol, which in a charged cell gives a BRMIX warning, as it starts from neutral atoms. Every run is a single point at a structure that r²SCAN relaxed in our DFT code, in a cell that a learned potential had quenched. A defect's structure is a minimum from a search about one site. It needn't be the lowest there, nor its charge the stable one. The cell has one defect for about 100 O, and a uniform background cancels any charge. Its O are matched to the perfect film's by the least movement, which also names any vacant site, and a distance from the defect is from the nearest of that site and its H. r²SCAN and LAK are meta-GGAs, and HSE06 is a screened hybrid. A quadrupole coupling, as NMR sees it, is C_Q = eQV_zz/h, where V_zz is the largest principal value in size of the electric field gradient at the nucleus, with the atoms at rest and no spin. η is that tensor's asymmetry, from 0 to 1, and near 1 the sign of C_Q means little. Q is 2.85783 for ²H, −25.58 for ¹⁷O, 772 for ¹¹⁵In, 107 for ⁷¹Ga and 122 for ⁶⁷Zn, in mb (Pyykkö, Mol. Phys. 116, 1328, 2018), the last good to 8%. The cores are frozen, so their polarisation is left out. The atoms described are any H, any hydroxyl's O, the nearest metal to any H on metal and, where electrons are trapped, the nearby metal or pair of metals whose spheres gain most s electrons in r²SCAN. Beside an H, those must also match the metals that hold the electrons in our DFT code. If that leaves no O or no metal, the most changed one is added, which is that within 4 Å whose 1s level the defect moves most, up or down. In, Ga and Zn count as bonded to O within 2.65, 2.35 and 2.5 Å, and to H within 2.45, 2.2 and 2.25, and H to O within 1.3. Against PySCF's r²SCAN with all electrons in 11 small molecules, the gradients at In, Ga and Zn were on average 10 to 12% too small with the usual potentials, and 2 to 4% with semicore ones, which free the next s and p shells. With either they were about 4% too small at O, and 3% too large at H. In four cells of amorphous InGaZnO₄, semicore potentials raised In's by 10%, Ga's by 9% and Zn's by 4%. No value here is corrected for that. In five defects' cells with the usual potentials, a cutoff of 600 eV or four k-points moved an element's in r²SCAN by under 1% on average. No larger cell was tried, and no second code has repeated a film. Against seven measured couplings of Zn, Ga and O in crystalline oxides and hydroxides, r²SCAN's median miss was 20%, which misses our bar of 15%, LAK's 20% and HSE06's 18%. r²SCAN's were 20 to 26% too small at three Ga, 43% at the one Zn, and up to 17% too large at three O. With semicore potentials, which we tried afterwards, its median miss was 18%. We found none at In or H, or in a film."], "members": [{"member": "cell 1, site 146, Ga 38 (3 O)", "note": "Its form is of a sort that in HSE06 is almost never as stable as charge +1, except in Ga-rich films with no In.", "r²SCAN": 36.7, "LAK": 37.7, "HSE06": 37.9}, {"member": "cell 1, site 158, Ga 43 (3 O)", "note": "Its form is of a sort that in HSE06 is almost never as stable as charge +1, except in Ga-rich films with no In.", "r²SCAN": 8.5, "LAK": 9.2, "HSE06": 9.0}, {"member": "cell 6, site 118, Ga 40 (3 O)", "note": "Its form leaves a lasting rearrangement of the film. Its form is of a sort that in HSE06 is almost never as stable as charge +1, except in Ga-rich films with no In.", "r²SCAN": 9.5, "LAK": 10.2, "HSE06": 10.0}, {"note": "Its form leaves a lasting rearrangement of the film. Its form is of a sort that in HSE06 is almost never as stable as charge +1, except in Ga-rich films with no In.", "r²SCAN": 9.1, "LAK": 10.0, "HSE06": 9.4}, {"member": "cell 6, site 80, Ga 30 (3 O)", "note": "Its form is of a sort that in HSE06 is almost never as stable as charge +1, except in Ga-rich films with no In.", "r²SCAN": 22.2, "LAK": 23.3, "HSE06": 23.2}, {"member": "cell 6, site 80, Ga 42 (3 O)", "note": "Its form is of a sort that in HSE06 is almost never as stable as charge +1, except in Ga-rich films with no In.", "r²SCAN": 30.0, "LAK": 31.4, "HSE06": 31.4}, {"member": "cell 7, site 73, Ga 24 (3 O)", "note": "Its form leaves a lasting rearrangement of the film. Its form is of a sort that in HSE06 is almost never as stable as charge +1, except in Ga-rich films with no In.", "r²SCAN": 15.8, "LAK": 17.2, "HSE06": 16.6}, {"member": "cell 7, site 73, Ga 39 (3 O)", "note": "Its form leaves a lasting rearrangement of the film. Its form is of a sort that in HSE06 is almost never as stable as charge +1, except in Ga-rich films with no In.", "r²SCAN": 17.6, "LAK": 19.4, "HSE06": 18.8}], "agreement": {"margin": 0.2, "all methods": {"on_each_member's_sign": {"agree": 8, "disagree": 0}, "on_each_pair's_order": {"disagree": 0, "too_close_to_tell": 1}}, "LAK against r²SCAN": {"on_each_member's_sign": {"agree": 8, "disagree": 0}, "on_each_pair's_order": {"disagree": 0, "too_close_to_tell": 1}, "mean_difference": 1.12, "mean_absolute_difference_as_percent_of_the_mean_size": 6.0, "mean_absolute_difference_in_changes_between_members_as_percent_of_their_mean_size": 3.7}, "HSE06 against r²SCAN": {"on_each_member's_sign": {"agree": 8, "disagree": 0}, "on_each_pair's_order": {"agree": 28, "disagree": 0}, "mean_difference": 0.862, "mean_absolute_difference_as_percent_of_the_mean_size": 4.6, "mean_absolute_difference_in_changes_between_members_as_percent_of_their_mean_size": 3.9}}}, {"quantity": "the size of ⁶⁷Zn's C_Q at the most changed metal within 4 Å at charge +1, in MHz", "methods_and_checks": ["Plane-wave PAW DFT in VASP 6.6.1, with the potentials In_d, Ga_d_GW, Zn, O and H, at 450 eV, in a periodic amorphous cell of about 72 metal atoms, made self-consistent at the one k-point (¼, ¼, ¼). Each run begins with a rough one in PBEsol, which in a charged cell gives a BRMIX warning, as it starts from neutral atoms. Every run is a single point at a structure that r²SCAN relaxed in our DFT code, in a cell that a learned potential had quenched. A defect's structure is a minimum from a search about one site. It needn't be the lowest there, nor its charge the stable one. The cell has one defect for about 100 O, and a uniform background cancels any charge. Its O are matched to the perfect film's by the least movement, which also names any vacant site, and a distance from the defect is from the nearest of that site and its H. r²SCAN and LAK are meta-GGAs, and HSE06 is a screened hybrid. A quadrupole coupling, as NMR sees it, is C_Q = eQV_zz/h, where V_zz is the largest principal value in size of the electric field gradient at the nucleus, with the atoms at rest and no spin. η is that tensor's asymmetry, from 0 to 1, and near 1 the sign of C_Q means little. Q is 2.85783 for ²H, −25.58 for ¹⁷O, 772 for ¹¹⁵In, 107 for ⁷¹Ga and 122 for ⁶⁷Zn, in mb (Pyykkö, Mol. Phys. 116, 1328, 2018), the last good to 8%. The cores are frozen, so their polarisation is left out. The atoms described are any H, any hydroxyl's O, the nearest metal to any H on metal and, where electrons are trapped, the nearby metal or pair of metals whose spheres gain most s electrons in r²SCAN. Beside an H, those must also match the metals that hold the electrons in our DFT code. If that leaves no O or no metal, the most changed one is added, which is that within 4 Å whose 1s level the defect moves most, up or down. In, Ga and Zn count as bonded to O within 2.65, 2.35 and 2.5 Å, and to H within 2.45, 2.2 and 2.25, and H to O within 1.3. Against PySCF's r²SCAN with all electrons in 11 small molecules, the gradients at In, Ga and Zn were on average 10 to 12% too small with the usual potentials, and 2 to 4% with semicore ones, which free the next s and p shells. With either they were about 4% too small at O, and 3% too large at H. In four cells of amorphous InGaZnO₄, semicore potentials raised In's by 10%, Ga's by 9% and Zn's by 4%. No value here is corrected for that. In five defects' cells with the usual potentials, a cutoff of 600 eV or four k-points moved an element's in r²SCAN by under 1% on average. No larger cell was tried, and no second code has repeated a film. Against seven measured couplings of Zn, Ga and O in crystalline oxides and hydroxides, r²SCAN's median miss was 20%, which misses our bar of 15%, LAK's 20% and HSE06's 18%. r²SCAN's were 20 to 26% too small at three Ga, 43% at the one Zn, and up to 17% too large at three O. With semicore potentials, which we tried afterwards, its median miss was 18%. We found none at In or H, or in a film."], "members": [{"member": "cell 1, site 146, Zn 63 (4 O)", "r²SCAN": 25.3, "LAK": 25.6, "HSE06": 26.5}, {"member": "cell 2, site 133, Zn 56 (3 O)", "note": "Its form lies over another that a wider search found at its site.", "r²SCAN": 52.2, "LAK": 52.8, "HSE06": 53.1}, {"member": "cell 2, site 146, Zn 63 (4 O)", "r²SCAN": 30.4, "LAK": 30.6, "HSE06": 32.2}, {"member": "cell 3, site 101, Zn 48 (4 O)", "r²SCAN": 19.4, "LAK": 20.0, "HSE06": 20.0}, {"member": "cell 4, site 121, Zn 62 (4 O)", "note": "Its form leaves a lasting rearrangement of the film.", "r²SCAN": 24.1, "LAK": 24.4, "HSE06": 25.2}, {"member": "cell 4, site 84, Zn 70 (4 O)", "note": "Its form leaves a lasting rearrangement of the film. Its form lies over another that a wider search found at its site.", "r²SCAN": 40.5, "LAK": 41.2, "HSE06": 40.7}, {"member": "cell 5, site 122, Zn 61 (3 O)", "note": "Its form leaves a lasting rearrangement of the film.", "r²SCAN": 47.4, "LAK": 48.3, "HSE06": 48.1}, {"note": "Its form lies over another that a wider search found at its site.", "r²SCAN": 49.2, "LAK": 50.0, "HSE06": 50.5}, {"r²SCAN": 21.2, "LAK": 21.7, "HSE06": 21.6}, {"member": "cell 6, site 100, Zn 64 (5 O)", "note": "Its form lies over another that a wider search found at its site.", "LAK": 16.5, "HSE06": 16.6}, {"member": "cell 6, site 118, Zn 61 (4 O)", "r²SCAN": 33.0, "LAK": 33.3, "HSE06": 34.7}, {"member": "cell 7, site 73, Zn 60 (3 O)", "r²SCAN": 44.3, "LAK": 44.9, "HSE06": 45.0}, {"member": "cell 8, site 107, Zn 69 (4 O)", "note": "Its form leaves a lasting rearrangement of the film.", "r²SCAN": 32.0, "LAK": 32.4, "HSE06": 32.5}]}, {"quantity": "the size of ¹¹⁵In's C_Q at the most changed metal within 4 Å at charge +1, in MHz", "methods_and_checks": ["Plane-wave PAW DFT in VASP 6.6.1, with the potentials In_d, Ga_d_GW, Zn, O and H, at 450 eV, in a periodic amorphous cell of about 72 metal atoms, made self-consistent at the one k-point (¼, ¼, ¼). Each run begins with a rough one in PBEsol, which in a charged cell gives a BRMIX warning, as it starts from neutral atoms. Every run is a single point at a structure that r²SCAN relaxed in our DFT code, in a cell that a learned potential had quenched. A defect's structure is a minimum from a search about one site. It needn't be the lowest there, nor its charge the stable one. The cell has one defect for about 100 O, and a uniform background cancels any charge. Its O are matched to the perfect film's by the least movement, which also names any vacant site, and a distance from the defect is from the nearest of that site and its H. r²SCAN and LAK are meta-GGAs, and HSE06 is a screened hybrid. A quadrupole coupling, as NMR sees it, is C_Q = eQV_zz/h, where V_zz is the largest principal value in size of the electric field gradient at the nucleus, with the atoms at rest and no spin. η is that tensor's asymmetry, from 0 to 1, and near 1 the sign of C_Q means little. Q is 2.85783 for ²H, −25.58 for ¹⁷O, 772 for ¹¹⁵In, 107 for ⁷¹Ga and 122 for ⁶⁷Zn, in mb (Pyykkö, Mol. Phys. 116, 1328, 2018), the last good to 8%. The cores are frozen, so their polarisation is left out. The atoms described are any H, any hydroxyl's O, the nearest metal to any H on metal and, where electrons are trapped, the nearby metal or pair of metals whose spheres gain most s electrons in r²SCAN. Beside an H, those must also match the metals that hold the electrons in our DFT code. If that leaves no O or no metal, the most changed one is added, which is that within 4 Å whose 1s level the defect moves most, up or down. In, Ga and Zn count as bonded to O within 2.65, 2.35 and 2.5 Å, and to H within 2.45, 2.2 and 2.25, and H to O within 1.3. Against PySCF's r²SCAN with all electrons in 11 small molecules, the gradients at In, Ga and Zn were on average 10 to 12% too small with the usual potentials, and 2 to 4% with semicore ones, which free the next s and p shells. With either they were about 4% too small at O, and 3% too large at H. In four cells of amorphous InGaZnO₄, semicore potentials raised In's by 10%, Ga's by 9% and Zn's by 4%. No value here is corrected for that. In five defects' cells with the usual potentials, a cutoff of 600 eV or four k-points moved an element's in r²SCAN by under 1% on average. No larger cell was tried, and no second code has repeated a film. Against seven measured couplings of Zn, Ga and O in crystalline oxides and hydroxides, r²SCAN's median miss was 20%, which misses our bar of 15%, LAK's 20% and HSE06's 18%. r²SCAN's were 20 to 26% too small at three Ga, 43% at the one Zn, and up to 17% too large at three O. With semicore potentials, which we tried afterwards, its median miss was 18%. We found none at In or H, or in a film."], "members": [{"member": "cell 1, site 158, In 12 (6 O)", "r²SCAN": 140.0, "LAK": 140.0, "HSE06": 147.0}, {"r²SCAN": 252.0, "LAK": 246.0}, {"member": "cell 3, site 91, In 7 (6 O)", "note": "Its form leaves a lasting rearrangement of the film.", "r²SCAN": 288.0, "LAK": 283.0, "HSE06": 300.0}, {"member": "cell 4, site 79, In 12 (5 O)", "note": "Its form leaves a lasting rearrangement of the film. Its form lies over another that a wider search found at its site.", "r²SCAN": 318.0, "LAK": 313.0, "HSE06": 336.0}, {"member": "cell 6, site 80, In 11 (5 O)", "r²SCAN": 197.0, "LAK": 193.0}, {"member": "cell 7, site 137, In 18 (6 O)", "note": "Its form leaves a lasting rearrangement of the film.", "r²SCAN": 227.0, "LAK": 226.0, "HSE06": 238.0}, {"note": "Its form leaves a lasting rearrangement of the film."}, {"member": "cell 7, site 154, In 1 (6 O)", "note": "Its form lies over another that a wider search found at its site.", "r²SCAN": 307.0, "LAK": 304.0, "HSE06": 325.0}, {"member": "cell 7, site 154, from a later search, In 22 (5 O)", "note": "Its form leaves a lasting rearrangement of the film.", "r²SCAN": 171.0, "HSE06": 179.0}]}, {"quantity": "the size of ⁶⁷Zn's C_Q at the nearest metal to an H on metal at charge −1, in MHz", "methods_and_checks": ["Plane-wave PAW DFT in VASP 6.6.1, with the potentials In_d, Ga_d_GW, Zn, O and H, at 450 eV, in a periodic amorphous cell of about 72 metal atoms, made self-consistent at the one k-point (¼, ¼, ¼). Each run begins with a rough one in PBEsol, which in a charged cell gives a BRMIX warning, as it starts from neutral atoms. Every run is a single point at a structure that r²SCAN relaxed in our DFT code, in a cell that a learned potential had quenched. A defect's structure is a minimum from a search about one site. It needn't be the lowest there, nor its charge the stable one. The cell has one defect for about 100 O, and a uniform background cancels any charge. Its O are matched to the perfect film's by the least movement, which also names any vacant site, and a distance from the defect is from the nearest of that site and its H. r²SCAN and LAK are meta-GGAs, and HSE06 is a screened hybrid. A quadrupole coupling, as NMR sees it, is C_Q = eQV_zz/h, where V_zz is the largest principal value in size of the electric field gradient at the nucleus, with the atoms at rest and no spin. η is that tensor's asymmetry, from 0 to 1, and near 1 the sign of C_Q means little. Q is 2.85783 for ²H, −25.58 for ¹⁷O, 772 for ¹¹⁵In, 107 for ⁷¹Ga and 122 for ⁶⁷Zn, in mb (Pyykkö, Mol. Phys. 116, 1328, 2018), the last good to 8%. The cores are frozen, so their polarisation is left out. The atoms described are any H, any hydroxyl's O, the nearest metal to any H on metal and, where electrons are trapped, the nearby metal or pair of metals whose spheres gain most s electrons in r²SCAN. Beside an H, those must also match the metals that hold the electrons in our DFT code. If that leaves no O or no metal, the most changed one is added, which is that within 4 Å whose 1s level the defect moves most, up or down. In, Ga and Zn count as bonded to O within 2.65, 2.35 and 2.5 Å, and to H within 2.45, 2.2 and 2.25, and H to O within 1.3. Against PySCF's r²SCAN with all electrons in 11 small molecules, the gradients at In, Ga and Zn were on average 10 to 12% too small with the usual potentials, and 2 to 4% with semicore ones, which free the next s and p shells. With either they were about 4% too small at O, and 3% too large at H. In four cells of amorphous InGaZnO₄, semicore potentials raised In's by 10%, Ga's by 9% and Zn's by 4%. No value here is corrected for that. In five defects' cells with the usual potentials, a cutoff of 600 eV or four k-points moved an element's in r²SCAN by under 1% on average. No larger cell was tried, and no second code has repeated a film. Against seven measured couplings of Zn, Ga and O in crystalline oxides and hydroxides, r²SCAN's median miss was 20%, which misses our bar of 15%, LAK's 20% and HSE06's 18%. r²SCAN's were 20 to 26% too small at three Ga, 43% at the one Zn, and up to 17% too large at three O. With semicore potentials, which we tried afterwards, its median miss was 18%. We found none at In or H, or in a film."], "members": [{"member": "cell 1, site 158, Zn 61 (4 O and 1 H)", "note": "Its form is of a sort that usually isn't the lowest at this charge.", "r²SCAN": 19.8, "LAK": 20.6, "HSE06": 20.8}, {"member": "cell 2, site 133, Zn 56 (4 O and 1 H)", "note": "Its form is of a sort that usually isn't the lowest at this charge.", "r²SCAN": 35.8, "LAK": 36.8, "HSE06": 37.6}, {"member": "cell 2, site 153, Zn 65 (3 O and 1 H)", "note": "Its form leaves a lasting rearrangement of the film. Its form is of a sort that usually isn't the lowest at this charge.", "r²SCAN": 21.2, "LAK": 21.6, "HSE06": 22.6}, {"member": "cell 3, site 121, Zn 52 (3 O and 1 H)", "note": "Its form leaves a lasting rearrangement of the film. Its form is of a sort that usually isn't the lowest at this charge.", "r²SCAN": 22.2, "LAK": 22.3, "HSE06": 23.1}, {"member": "cell 3, site 91, Zn 70 (3 O and 1 H)", "note": "Its form is of a sort that usually isn't the lowest at this charge.", "r²SCAN": 11.1, "HSE06": 11.4}, {"member": "cell 4, site 121, Zn 62 (2 O and 1 H)", "note": "Its form leaves a lasting rearrangement of the film. Its form is of a sort that usually isn't the lowest at this charge.", "r²SCAN": 48.6, "LAK": 49.3, "HSE06": 49.5}, {"note": "Its form leaves a lasting rearrangement of the film. Its form is of a sort that usually isn't the lowest at this charge."}, {"note": "Its form is of a sort that usually isn't the lowest at this charge.", "r²SCAN": 25.6, "LAK": 26.3, "HSE06": 26.4}, {"member": "cell 5, site 122, Zn 48 (3 O and 1 H)", "note": "Its form leaves a lasting rearrangement of the film. Its form is of a sort that usually isn't the lowest at this charge.", "r²SCAN": 14.6, "LAK": 14.6, "HSE06": 14.7}, {"note": "Its form is of a sort that usually isn't the lowest at this charge.", "r²SCAN": 25.3, "LAK": 25.6, "HSE06": 26.0}, {"note": "Its form is of a sort that usually isn't the lowest at this charge.", "r²SCAN": 10.6, "LAK": 10.9, "HSE06": 10.9}, {"member": "cell 7, site 154, Zn 57 (3 O and 1 H)", "note": "Its form is of a sort that usually isn't the lowest at this charge.", "r²SCAN": 23.2, "LAK": 23.4, "HSE06": 23.5}, {"member": "cell 8, site 107, Zn 51 (3 O and 1 H)", "note": "Its form is of a sort that usually isn't the lowest at this charge. Its form relaxes to another structure in HSE06.", "r²SCAN": 21.9, "LAK": 22.3, "HSE06": 22.9}, {"member": "cell 8, site 125, Zn 63 (3 O and 1 H)", "note": "Its form is of a sort that usually isn't the lowest at this charge.", "r²SCAN": 24.5, "LAK": 25.1, "HSE06": 25.3}]}, {"quantity": "the size of ¹¹⁵In's C_Q at the nearest metal to an H on metal at charge −1, in MHz", "methods_and_checks": ["Plane-wave PAW DFT in VASP 6.6.1, with the potentials In_d, Ga_d_GW, Zn, O and H, at 450 eV, in a periodic amorphous cell of about 72 metal atoms, made self-consistent at the one k-point (¼, ¼, ¼). Each run begins with a rough one in PBEsol, which in a charged cell gives a BRMIX warning, as it starts from neutral atoms. Every run is a single point at a structure that r²SCAN relaxed in our DFT code, in a cell that a learned potential had quenched. A defect's structure is a minimum from a search about one site. It needn't be the lowest there, nor its charge the stable one. The cell has one defect for about 100 O, and a uniform background cancels any charge. Its O are matched to the perfect film's by the least movement, which also names any vacant site, and a distance from the defect is from the nearest of that site and its H. r²SCAN and LAK are meta-GGAs, and HSE06 is a screened hybrid. A quadrupole coupling, as NMR sees it, is C_Q = eQV_zz/h, where V_zz is the largest principal value in size of the electric field gradient at the nucleus, with the atoms at rest and no spin. η is that tensor's asymmetry, from 0 to 1, and near 1 the sign of C_Q means little. Q is 2.85783 for ²H, −25.58 for ¹⁷O, 772 for ¹¹⁵In, 107 for ⁷¹Ga and 122 for ⁶⁷Zn, in mb (Pyykkö, Mol. Phys. 116, 1328, 2018), the last good to 8%. The cores are frozen, so their polarisation is left out. The atoms described are any H, any hydroxyl's O, the nearest metal to any H on metal and, where electrons are trapped, the nearby metal or pair of metals whose spheres gain most s electrons in r²SCAN. Beside an H, those must also match the metals that hold the electrons in our DFT code. If that leaves no O or no metal, the most changed one is added, which is that within 4 Å whose 1s level the defect moves most, up or down. In, Ga and Zn count as bonded to O within 2.65, 2.35 and 2.5 Å, and to H within 2.45, 2.2 and 2.25, and H to O within 1.3. Against PySCF's r²SCAN with all electrons in 11 small molecules, the gradients at In, Ga and Zn were on average 10 to 12% too small with the usual potentials, and 2 to 4% with semicore ones, which free the next s and p shells. With either they were about 4% too small at O, and 3% too large at H. In four cells of amorphous InGaZnO₄, semicore potentials raised In's by 10%, Ga's by 9% and Zn's by 4%. No value here is corrected for that. In five defects' cells with the usual potentials, a cutoff of 600 eV or four k-points moved an element's in r²SCAN by under 1% on average. No larger cell was tried, and no second code has repeated a film. Against seven measured couplings of Zn, Ga and O in crystalline oxides and hydroxides, r²SCAN's median miss was 20%, which misses our bar of 15%, LAK's 20% and HSE06's 18%. r²SCAN's were 20 to 26% too small at three Ga, 43% at the one Zn, and up to 17% too large at three O. With semicore potentials, which we tried afterwards, its median miss was 18%. We found none at In or H, or in a film."], "members": [{"member": "cell 2, site 107, In 14 (4 O and 1 H)", "note": "Its form is of a sort that usually isn't the lowest at this charge.", "r²SCAN": 353.0, "LAK": 344.0, "HSE06": 366.0}, {"member": "cell 2, site 146, In 17 (4 O and 1 H)", "note": "Its form leaves a lasting rearrangement of the film. Its form is of a sort that usually isn't the lowest at this charge.", "r²SCAN": 352.0, "LAK": 348.0, "HSE06": 370.0}, {"member": "cell 6, site 100, In 7 (5 O and 1 H)", "note": "Its form leaves a lasting rearrangement of the film. Its form is of a sort that usually isn't the lowest at this charge.", "r²SCAN": 482.0, "LAK": 480.0, "HSE06": 507.0}, {"member": "cell 6, site 118, In 17 (5 O and 1 H)", "note": "Its form is of a sort that usually isn't the lowest at this charge.", "r²SCAN": 238.0, "LAK": 239.0, "HSE06": 251.0}, {"member": "cell 6, site 80, In 18 (5 O and 1 H)", "note": "Its form is of a sort that usually isn't the lowest at this charge.", "r²SCAN": 320.0, "LAK": 318.0, "HSE06": 337.0}, {"member": "cell 8, site 81, In 13 (5 O and 1 H)", "note": "Its form is of a sort that usually isn't the lowest at this charge.", "r²SCAN": 161.0, "LAK": 160.0}]}, {"quantity": "the size of ⁶⁷Zn's C_Q at a metal with a share of the trapped electrons at charge −1 (with two electrons trapped on metals), in MHz", "methods_and_checks": ["Plane-wave PAW DFT in VASP 6.6.1, with the potentials In_d, Ga_d_GW, Zn, O and H, at 450 eV, in a periodic amorphous cell of about 72 metal atoms, made self-consistent at the one k-point (¼, ¼, ¼). Each run begins with a rough one in PBEsol, which in a charged cell gives a BRMIX warning, as it starts from neutral atoms. Every run is a single point at a structure that r²SCAN relaxed in our DFT code, in a cell that a learned potential had quenched. A defect's structure is a minimum from a search about one site. It needn't be the lowest there, nor its charge the stable one. The cell has one defect for about 100 O, and a uniform background cancels any charge. Its O are matched to the perfect film's by the least movement, which also names any vacant site, and a distance from the defect is from the nearest of that site and its H. r²SCAN and LAK are meta-GGAs, and HSE06 is a screened hybrid. A quadrupole coupling, as NMR sees it, is C_Q = eQV_zz/h, where V_zz is the largest principal value in size of the electric field gradient at the nucleus, with the atoms at rest and no spin. η is that tensor's asymmetry, from 0 to 1, and near 1 the sign of C_Q means little. Q is 2.85783 for ²H, −25.58 for ¹⁷O, 772 for ¹¹⁵In, 107 for ⁷¹Ga and 122 for ⁶⁷Zn, in mb (Pyykkö, Mol. Phys. 116, 1328, 2018), the last good to 8%. The cores are frozen, so their polarisation is left out. The atoms described are any H, any hydroxyl's O, the nearest metal to any H on metal and, where electrons are trapped, the nearby metal or pair of metals whose spheres gain most s electrons in r²SCAN. Beside an H, those must also match the metals that hold the electrons in our DFT code. If that leaves no O or no metal, the most changed one is added, which is that within 4 Å whose 1s level the defect moves most, up or down. In, Ga and Zn count as bonded to O within 2.65, 2.35 and 2.5 Å, and to H within 2.45, 2.2 and 2.25, and H to O within 1.3. Against PySCF's r²SCAN with all electrons in 11 small molecules, the gradients at In, Ga and Zn were on average 10 to 12% too small with the usual potentials, and 2 to 4% with semicore ones, which free the next s and p shells. With either they were about 4% too small at O, and 3% too large at H. In four cells of amorphous InGaZnO₄, semicore potentials raised In's by 10%, Ga's by 9% and Zn's by 4%. No value here is corrected for that. In five defects' cells with the usual potentials, a cutoff of 600 eV or four k-points moved an element's in r²SCAN by under 1% on average. No larger cell was tried, and no second code has repeated a film. Against seven measured couplings of Zn, Ga and O in crystalline oxides and hydroxides, r²SCAN's median miss was 20%, which misses our bar of 15%, LAK's 20% and HSE06's 18%. r²SCAN's were 20 to 26% too small at three Ga, 43% at the one Zn, and up to 17% too large at three O. With semicore potentials, which we tried afterwards, its median miss was 18%. We found none at In or H, or in a film."], "members": [{"member": "cell 2, site 133, Zn 58 (3 O)", "note": "Its form is shallow in r²SCAN, and may ionise in a larger cell. Its form leaves a lasting rearrangement of the film. Its form lies over another that a wider search found at its site. Its form is of a sort that in HSE06 is almost never as stable as charge +1, except in Ga-rich films with no In.", "r²SCAN": 25.0, "LAK": 25.0, "HSE06": 25.7}, {"member": "cell 2, site 153, Zn 56 (3 O)", "note": "Its form is shallow in r²SCAN, and may ionise in a larger cell. Its form is of a sort that in HSE06 is almost never as stable as charge +1, except in Ga-rich films with no In.", "r²SCAN": 21.1, "LAK": 20.4, "HSE06": 20.4}, {"member": "cell 3, site 101, Zn 58 (3 O)", "note": "Its form is shallow in r²SCAN, and may ionise in a larger cell. Its form is of a sort that in HSE06 is almost never as stable as charge +1, except in Ga-rich films with no In.", "r²SCAN": 24.7, "LAK": 25.6, "HSE06": 25.8}, {"member": "cell 3, site 101, Zn 62 (3 O)", "note": "Its form is shallow in r²SCAN, and may ionise in a larger cell. Its form is of a sort that in HSE06 is almost never as stable as charge +1, except in Ga-rich films with no In.", "r²SCAN": 10.4, "LAK": 9.4, "HSE06": 8.9}, {"note": "Its form is shallow in r²SCAN, and may ionise in a larger cell. Its form is of a sort that in HSE06 is almost never as stable as charge +1, except in Ga-rich films with no In."}, {"member": "cell 5, site 122, Zn 48 (3 O)", "note": "Its form leaves a lasting rearrangement of the film. Its form is of a sort that in HSE06 is almost never as stable as charge +1, except in Ga-rich films with no In.", "r²SCAN": 21.9, "LAK": 22.7, "HSE06": 22.9}, {"note": "Its form leaves a lasting rearrangement of the film. Its form is of a sort that in HSE06 is almost never as stable as charge +1, except in Ga-rich films with no In.", "r²SCAN": 29.0, "LAK": 29.3, "HSE06": 30.3}]}]}